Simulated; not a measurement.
{"material": "K in W at 700 K", "family": "solutes at the grain boundaries of liners, plugs and other chip metals", "design": {"metal": "W", "solute": "K", "kelvin": 700}, "subject": "A solute's segregation to high-angle grain boundaries of a metal", "method": "The DFT code: r²SCAN with PAW at 420 eV and Gaussian smearing of 0.2 eV, extrapolated to none, with spin where the host is Co, and a starting spin on solutes that may keep one. One solute lies in a crystal of 96 to 128 atoms, or at one of three high-angle boundaries in a periodic bicrystal of 80 to 112. The learned potential PET-OMat (or PET-MAD, for Ti, and for O and F in Co, Mo and W) picks up to four sites at each, and DFT relaxes them. The boundaries' widths, the harmonic vibrations and the thermal expansion come from such a potential. White and Coghlan's isotherm combines the sites. Each energy is corrected, from DFT's stress, for the strain that the cell would release if the grain could swell or the boundary widen. The boundary's stiffness is the potential's.", "check_against_measurements": {"summary": "No usable free energy of one solute was found measured in any of these metals, so the checks are on others. On fourteen pairs in Cu, Ni, Al, Pt and Nb, the change between two solutes was 0.28 eV off, against 0.46 for predicting no change, and on ten in Fe it was 0.55 against 0.35, mostly since P and S were 1.1 and 0.7 eV too strong, with nearly every large change in the right direction. The measured values were about 0.6 of ours, so the error grows with the strength. Four pairs in hcp metals were checked, which is too few for a verdict. Ca and Y in Mg (−0.37 and −0.25 eV) were near the −0.32 and −0.27 that we derived from single boundaries' profiles (Mouhib 2024, whose own value from the peak is about −0.16, and Robson 2016). Co and Cr in Zr were too strong by 1.2 and 0.5 eV, against tracer diffusion's −0.07 and 0 (Corvalán Moya 2007), and the cause is unchecked. In an as-grown Ru film, which needn't be at equilibrium, one impurity that segregates in our calculation wasn't enriched at the boundaries (Wang and co-workers). Nothing checks the deepest site or the added volume, and the clean boundaries' energies, which the reports print, failed a check against hot metals, by threefold in W and Mo.", "properties": {"free energy of segregation to the boundaries": {"bar": "unchecked", "least_change_taken_as_resolved": "0.7 eV"}}, "failed": {"a clean boundary's energy": "an error in a change of 0.60 in the logarithm, against a bar of 0.30 and 0.50 for predicting no change"}}, "limits": "Three ordered boundaries stand for a polycrystal's. The sites fill independently, so solutes neither attract nor repel one another, beyond their own images 5 to 10 Å away. Whether the solute would dissolve or precipitate isn't tested. A site is set aside if the boundary rebuilds around it and stays so without the solute. In the small cell one grain can slide about 1 Å towards a solute. Such sites are kept, and their number is rough. A solute with no preference comes out near −0.05 eV, since the sites that are counted can make several monolayers. The boundaries in Ti, hcp Co and Au include twins or other boundaries of low energy, since some that are more general rebuild in the potential. r²SCAN in the DFT code gives hcp Co a fault of −75 mJ/m², against a measured 27 (Korner 1983), and magnetises Pd, which is held nonmagnetic here. The causes are unchecked. A solute with spin starts from one state in each cell, and no lower one is sought. In test cells of non-magnetic metals, of which only Cu's had a grain boundary, other starts lowered none by more than 0.13 eV, except Co in Au (0.7 eV). At the twist boundaries of Ti and hcp Co, the k-mesh lacks some of the cell's symmetry along its long axis, which the DFT code may warn of. The effect wasn't measured.", "values": [{"property": "volume that one dissolved atom adds", "value": 5.23, "unit": "Å³"}, {"property": "free energy of segregation to the boundaries", "value": -2.588, "unit": "eV"}, {"property": "segregation energy at the deepest site that was calculated", "value": -3.403, "unit": "eV"}], "free_energy_of_segregation_eV_by_kelvin": {"400": -2.523, "500": -2.544, "600": -2.566, "700": -2.588, "800": -2.61, "900": -2.63}, "report": "W is bcc here, with a = 3.169 Å and a bulk modulus of 320 GPa.\nIn the grain, K (in place of one W, 14 neighbours at 2.81–3.20 Å and the next at 4.49) changes the volume by +5.23 Å³, or +33% of one W atom's. The learned potential PET-OMat relaxed that cell, and r²SCAN relaxed it further.\nThe energy to move one K from the grain to each site, without vibrations, so that a negative one attracts it. The learned potential PET-OMat picked and first relaxed these sites, and r²SCAN in the DFT code relaxed them further wherever its forces asked for that. A site's number names a place in that clean boundary, and is the same for every solute in this metal. Its count can take in other sites that are nearly alike.\n  Σ3(111) tilt, clean 2.58 J/m² at 0 K:\n    -2.44 eV, counted as 11.5 sites/nm² (in place of one W, 0.6 Å from site 2, 17 neighbours at 2.71–3.64 Å and the next at 4.54)\n    -2.34 eV, counted as 5.7 sites/nm² (in place of one W, 0.0 Å from site 3, 14 neighbours at 2.98–3.31 Å and the next at 4.48)\n  Σ5(310) tilt, clean 2.38 J/m² at 0 K:\n    -1.87 eV, counted as 12.6 sites/nm² (in place of one W, 0.4 Å from site 1, with like sites only 2.57 Å apart, 13 neighbours at 2.43–3.39 Å and the next at 3.68)\n    -1.84 eV, counted as 6.3 sites/nm² (in place of one W, 0.2 Å from site 2, 14 neighbours at 2.71–3.44 Å and the next at 4.08)\n  Σ5(210) tilt, clean 2.93 J/m² at 0 K:\n    -3.40 eV, counted as 4.5 sites/nm² (in place of one W, 0.3 Å from site 1, 1 neighbour at 2.50 Å and the next at 2.97)\n    -3.26 eV, counted as 4.5 sites/nm² (in place of one W, 0.3 Å from site 4, 1 neighbour at 2.50 Å and the next at 2.96)\n    Sites set aside, since the metal stayed rebuilt in the potential once the solute was gone: 2.\nTo the three boundaries together, at 700 K and a quarter of a monolayer, the free energy of segregation is -2.59 eV. It would be -2.49 without the vibrations and thermal expansion, which are the learned potential's, on the structures that it relaxed.", "cells": [{"cell": "clean grain", "k_mesh": [6, 6, 6], "energy_eV": -1330853.9643856292, "stress_GPa": [[0.0317, 0.0, -0.0], [0.0, 0.0317, 0.0], [-0.0, 0.0, 0.0317]], "total_site_moment_bohr_magnetons": 0.0, "start_made_by": "the ideal lattice", "start_angstrom": {"symbols": ["W", "W", "W", "W", "W", "W", "W", "W", "W", "W", "W", "W", "W", "W", "W", "W", "W", "W", "W", "W", "W", "W", "W", "W", "W", "W", "W", "W", "W", "W", "W", "W", "W", "W", "W", "W", "W", "W", "W", "W", "W", "W", "W", "W", "W", "W", "W", "W", "W", "W", "W", "W", "W", "W", "W", "W", "W", "W", "W", "W", "W", "W", "W", "W", "W", "W", "W", "W", "W", "W", "W", "W", "W", "W", "W", "W", "W", "W", "W", "W", "W", "W", "W", "W", "W", "W", "W", "W", "W", "W", "W", "W", "W", "W", "W", "W", "W", "W", "W", "W", "W", "W", "W", "W", "W", "W", "W", "W", "W", "W", "W", "W", "W", "W", "W", "W", "W", "W", "W", "W", "W", "W", "W", "W", "W", "W", "W", "W"], "cell": [[12.6752, 0.0, 0.0], [0.0, 12.6752, 0.0], [0.0, 0.0, 12.6752]], "positions": [[0.0, 0.0, 0.0], [1.5844, 1.5844, 1.5844], [0.0, 0.0, 3.1688], [1.5844, 1.5844, 4.7532], [0.0, 0.0, 6.3376], [1.5844, 1.5844, 7.922], [0.0, 0.0, 9.5064], [1.5844, 1.5844, 11.0908], [0.0, 3.1688, 0.0], [1.5844, 4.7532, 1.5844], [0.0, 3.1688, 3.1688], [1.5844, 4.7532, 4.7532], [0.0, 3.1688, 6.3376], [1.5844, 4.7532, 7.922], [0.0, 3.1688, 9.5064], [1.5844, 4.7532, 11.0908], [0.0, 6.3376, 0.0], [1.5844, 7.922, 1.5844], [0.0, 6.3376, 3.1688], [1.5844, 7.922, 4.7532], [0.0, 6.3376, 6.3376], [1.5844, 7.922, 7.922], [0.0, 6.3376, 9.5064], [1.5844, 7.922, 11.0908], [0.0, 9.5064, 0.0], [1.5844, 11.0908, 1.5844], [0.0, 9.5064, 3.1688], [1.5844, 11.0908, 4.7532], [0.0, 9.5064, 6.3376], [1.5844, 11.0908, 7.922], [0.0, 9.5064, 9.5064], [1.5844, 11.0908, 11.0908], [3.1688, 0.0, 0.0], [4.7532, 1.5844, 1.5844], [3.1688, 0.0, 3.1688], [4.7532, 1.5844, 4.7532], [3.1688, 0.0, 6.3376], [4.7532, 1.5844, 7.922], [3.1688, 0.0, 9.5064], [4.7532, 1.5844, 11.0908], [3.1688, 3.1688, 0.0], [4.7532, 4.7532, 1.5844], [3.1688, 3.1688, 3.1688], [4.7532, 4.7532, 4.7532], [3.1688, 3.1688, 6.3376], [4.7532, 4.7532, 7.922], [3.1688, 3.1688, 9.5064], [4.7532, 4.7532, 11.0908], [3.1688, 6.3376, 0.0], [4.7532, 7.922, 1.5844], [3.1688, 6.3376, 3.1688], [4.7532, 7.922, 4.7532], [3.1688, 6.3376, 6.3376], [4.7532, 7.922, 7.922], [3.1688, 6.3376, 9.5064], [4.7532, 7.922, 11.0908], [3.1688, 9.5064, 0.0], [4.7532, 11.0908, 1.5844], [3.1688, 9.5064, 3.1688], [4.7532, 11.0908, 4.7532], [3.1688, 9.5064, 6.3376], [4.7532, 11.0908, 7.922], [3.1688, 9.5064, 9.5064], [4.7532, 11.0908, 11.0908], [6.3376, 0.0, 0.0], [7.922, 1.5844, 1.5844], [6.3376, 0.0, 3.1688], [7.922, 1.5844, 4.7532], [6.3376, 0.0, 6.3376], [7.922, 1.5844, 7.922], [6.3376, 0.0, 9.5064], [7.922, 1.5844, 11.0908], [6.3376, 3.1688, 0.0], [7.922, 4.7532, 1.5844], [6.3376, 3.1688, 3.1688], [7.922, 4.7532, 4.7532], [6.3376, 3.1688, 6.3376], [7.922, 4.7532, 7.922], [6.3376, 3.1688, 9.5064], [7.922, 4.7532, 11.0908], [6.3376, 6.3376, 0.0], [7.922, 7.922, 1.5844], [6.3376, 6.3376, 3.1688], [7.922, 7.922, 4.7532], [6.3376, 6.3376, 6.3376], [7.922, 7.922, 7.922], [6.3376, 6.3376, 9.5064], [7.922, 7.922, 11.0908], [6.3376, 9.5064, 0.0], [7.922, 11.0908, 1.5844], [6.3376, 9.5064, 3.1688], [7.922, 11.0908, 4.7532], [6.3376, 9.5064, 6.3376], [7.922, 11.0908, 7.922], [6.3376, 9.5064, 9.5064], [7.922, 11.0908, 11.0908], [9.5064, 0.0, 0.0], [11.0908, 1.5844, 1.5844], [9.5064, 0.0, 3.1688], [11.0908, 1.5844, 4.7532], [9.5064, 0.0, 6.3376], [11.0908, 1.5844, 7.922], [9.5064, 0.0, 9.5064], [11.0908, 1.5844, 11.0908], [9.5064, 3.1688, 0.0], [11.0908, 4.7532, 1.5844], [9.5064, 3.1688, 3.1688], [11.0908, 4.7532, 4.7532], [9.5064, 3.1688, 6.3376], [11.0908, 4.7532, 7.922], [9.5064, 3.1688, 9.5064], [11.0908, 4.7532, 11.0908], [9.5064, 6.3376, 0.0], [11.0908, 7.922, 1.5844], [9.5064, 6.3376, 3.1688], [11.0908, 7.922, 4.7532], [9.5064, 6.3376, 6.3376], [11.0908, 7.922, 7.922], [9.5064, 6.3376, 9.5064], [11.0908, 7.922, 11.0908], [9.5064, 9.5064, 0.0], [11.0908, 11.0908, 1.5844], [9.5064, 9.5064, 3.1688], [11.0908, 11.0908, 4.7532], [9.5064, 9.5064, 6.3376], [11.0908, 11.0908, 7.922], [9.5064, 9.5064, 9.5064], [11.0908, 11.0908, 11.0908]]}, "relaxed_by_dft_angstrom": {"symbols": ["W", "W", "W", "W", "W", "W", "W", "W", "W", "W", "W", "W", "W", "W", "W", "W", "W", "W", "W", "W", "W", "W", "W", "W", "W", "W", "W", "W", "W", "W", "W", "W", "W", "W", "W", "W", "W", "W", "W", "W", "W", "W", "W", "W", "W", "W", "W", "W", "W", "W", "W", "W", "W", "W", "W", "W", "W", "W", "W", "W", "W", "W", "W", "W", "W", "W", "W", "W", "W", "W", "W", "W", "W", "W", "W", "W", "W", "W", "W", "W", "W", "W", "W", "W", "W", "W", "W", "W", "W", "W", "W", "W", "W", "W", "W", "W", "W", "W", "W", "W", "W", "W", "W", "W", "W", "W", "W", "W", "W", "W", "W", "W", "W", "W", "W", "W", "W", "W", "W", "W", "W", "W", "W", "W", "W", "W", "W", "W"], "cell": [[12.6752, 0.0, 0.0], [0.0, 12.6752, 0.0], [0.0, 0.0, 12.6752]], "positions": [[-0.0, -0.0, -0.0], [1.5844, 1.5844, 1.5844], [-0.0, -0.0, 3.1688], [1.5844, 1.5844, 4.7532], [-0.0, -0.0, 6.3376], [1.5844, 1.5844, 7.922], [-0.0, -0.0, 9.5064], [1.5844, 1.5844, 11.0908], [-0.0, 3.1688, -0.0], [1.5844, 4.7532, 1.5844], [-0.0, 3.1688, 3.1688], [1.5844, 4.7532, 4.7532], [-0.0, 3.1688, 6.3376], [1.5844, 4.7532, 7.922], [-0.0, 3.1688, 9.5064], [1.5844, 4.7532, 11.0908], [-0.0, 6.3376, -0.0], [1.5844, 7.922, 1.5844], [-0.0, 6.3376, 3.1688], [1.5844, 7.922, 4.7532], [-0.0, 6.3376, 6.3376], [1.5844, 7.922, 7.922], [-0.0, 6.3376, 9.5064], [1.5844, 7.922, 11.0908], [-0.0, 9.5064, -0.0], [1.5844, 11.0908, 1.5844], [-0.0, 9.5064, 3.1688], [1.5844, 11.0908, 4.7532], [-0.0, 9.5064, 6.3376], [1.5844, 11.0908, 7.922], [-0.0, 9.5064, 9.5064], [1.5844, 11.0908, 11.0908], [3.1688, -0.0, -0.0], [4.7532, 1.5844, 1.5844], [3.1688, -0.0, 3.1688], [4.7532, 1.5844, 4.7532], [3.1688, -0.0, 6.3376], [4.7532, 1.5844, 7.922], [3.1688, -0.0, 9.5064], [4.7532, 1.5844, 11.0908], [3.1688, 3.1688, -0.0], [4.7532, 4.7532, 1.5844], [3.1688, 3.1688, 3.1688], [4.7532, 4.7532, 4.7532], [3.1688, 3.1688, 6.3376], [4.7532, 4.7532, 7.922], [3.1688, 3.1688, 9.5064], [4.7532, 4.7532, 11.0908], [3.1688, 6.3376, -0.0], [4.7532, 7.922, 1.5844], [3.1688, 6.3376, 3.1688], [4.7532, 7.922, 4.7532], [3.1688, 6.3376, 6.3376], [4.7532, 7.922, 7.922], [3.1688, 6.3376, 9.5064], [4.7532, 7.922, 11.0908], [3.1688, 9.5064, -0.0], [4.7532, 11.0908, 1.5844], [3.1688, 9.5064, 3.1688], [4.7532, 11.0908, 4.7532], [3.1688, 9.5064, 6.3376], [4.7532, 11.0908, 7.922], [3.1688, 9.5064, 9.5064], [4.7532, 11.0908, 11.0908], [6.3376, -0.0, -0.0], [7.922, 1.5844, 1.5844], [6.3376, -0.0, 3.1688], [7.922, 1.5844, 4.7532], [6.3376, -0.0, 6.3376], [7.922, 1.5844, 7.922], [6.3376, -0.0, 9.5064], [7.922, 1.5844, 11.0908], [6.3376, 3.1688, -0.0], [7.922, 4.7532, 1.5844], [6.3376, 3.1688, 3.1688], [7.922, 4.7532, 4.7532], [6.3376, 3.1688, 6.3376], [7.922, 4.7532, 7.922], [6.3376, 3.1688, 9.5064], [7.922, 4.7532, 11.0908], [6.3376, 6.3376, -0.0], [7.922, 7.922, 1.5844], [6.3376, 6.3376, 3.1688], [7.922, 7.922, 4.7532], [6.3376, 6.3376, 6.3376], [7.922, 7.922, 7.922], [6.3376, 6.3376, 9.5064], [7.922, 7.922, 11.0908], [6.3376, 9.5064, -0.0], [7.922, 11.0908, 1.5844], [6.3376, 9.5064, 3.1688], [7.922, 11.0908, 4.7532], [6.3376, 9.5064, 6.3376], [7.922, 11.0908, 7.922], [6.3376, 9.5064, 9.5064], [7.922, 11.0908, 11.0908], [9.5064, -0.0, -0.0], [11.0908, 1.5844, 1.5844], [9.5064, -0.0, 3.1688], [11.0908, 1.5844, 4.7532], [9.5064, -0.0, 6.3376], [11.0908, 1.5844, 7.922], [9.5064, -0.0, 9.5064], [11.0908, 1.5844, 11.0908], [9.5064, 3.1688, -0.0], [11.0908, 4.7532, 1.5844], [9.5064, 3.1688, 3.1688], [11.0908, 4.7532, 4.7532], [9.5064, 3.1688, 6.3376], [11.0908, 4.7532, 7.922], [9.5064, 3.1688, 9.5064], [11.0908, 4.7532, 11.0908], [9.5064, 6.3376, -0.0], [11.0908, 7.922, 1.5844], [9.5064, 6.3376, 3.1688], [11.0908, 7.922, 4.7532], [9.5064, 6.3376, 6.3376], [11.0908, 7.922, 7.922], [9.5064, 6.3376, 9.5064], [11.0908, 7.922, 11.0908], [9.5064, 9.5064, -0.0], [11.0908, 11.0908, 1.5844], [9.5064, 9.5064, 3.1688], [11.0908, 11.0908, 4.7532], [9.5064, 9.5064, 6.3376], [11.0908, 11.0908, 7.922], [9.5064, 9.5064, 9.5064], [11.0908, 11.0908, 11.0908]]}}, {"cell": "grain with one K", "site": "in place of one W, 14 neighbours at 2.81–3.20 Å and the next at 4.49", "energy_from_the_grain_eV": 0.0, "k_mesh": [6, 6, 6], "energy_eV": -1321991.295244835, "stress_GPa": [[-0.7896, 0.0, -0.0], [0.0, -0.7896, -0.0], [-0.0, -0.0, -0.7896]], "total_site_moment_bohr_magnetons": 0.0, "start_made_by": "relaxation in the learned potential PET-OMat", "start_angstrom": {"symbols": ["K", "W", "W", "W", "W", "W", "W", "W", "W", "W", "W", "W", "W", "W", "W", "W", "W", "W", "W", "W", "W", "W", "W", "W", "W", "W", "W", "W", "W", "W", "W", "W", "W", "W", "W", "W", "W", "W", "W", "W", "W", "W", "W", "W", "W", "W", "W", "W", "W", "W", "W", "W", "W", "W", "W", "W", "W", "W", "W", "W", "W", "W", "W", "W", "W", "W", "W", "W", "W", "W", "W", "W", "W", "W", "W", "W", "W", "W", "W", "W", "W", "W", "W", "W", "W", "W", "W", "W", "W", "W", "W", "W", "W", "W", "W", "W", "W", "W", "W", "W", "W", "W", "W", "W", "W", "W", "W", "W", "W", "W", "W", "W", "W", "W", "W", "W", "W", "W", "W", "W", "W", "W", "W", "W", "W", "W", "W", "W"], "cell": [[12.6752, 0.0, 0.0], [0.0, 12.6752, 0.0], [0.0, 0.0, 12.6752]], "positions": [[0.000457, 0.001355, 0.004553], [1.624233, 1.625131, 1.628329], [0.000457, 0.001355, 3.203719], [1.587092, 1.58799, 4.771875], [0.000457, 0.001355, 6.342153], [1.587092, 1.58799, 7.912431], [0.000457, 0.001355, 9.480586], [1.624233, 1.625131, 11.055977], [0.000457, 3.200522, 0.004553], [1.587092, 4.768677, 1.591187], [0.000457, 3.175128, 3.178325], [1.585163, 4.754362, 4.75756], [0.000457, 3.171655, 6.342153], [1.585163, 4.754362, 7.926746], [0.000457, 3.175128, 9.50598], [1.587092, 4.768677, 11.093118], [0.000457, 6.338955, 0.004553], [1.587092, 7.909233, 1.591187], [0.000457, 6.338955, 3.174852], [1.585163, 7.923549, 4.75756], [0.000457, 6.338955, 6.342153], [1.585163, 7.923549, 7.926746], [0.000457, 6.338955, 9.509453], [1.587092, 7.909233, 11.093118], [0.000457, 9.477389, 0.004553], [1.624233, 11.052779, 1.628329], [0.000457, 9.502783, 3.178325], [1.587092, 11.089921, 4.771875], [0.000457, 9.506256, 6.342153], [1.587092, 11.089921, 7.912431], [0.000457, 9.502783, 9.50598], [1.624233, 11.052779, 11.055977], [3.199623, 0.001355, 0.004553], [4.767779, 1.58799, 1.591187], [3.17423, 0.001355, 3.178325], [4.753464, 1.586061, 4.75756], [3.170757, 0.001355, 6.342153], [4.753464, 1.586061, 7.926746], [3.17423, 0.001355, 9.50598], [4.767779, 1.58799, 11.093118], [3.17423, 3.175128, 0.004553], [4.753464, 4.754362, 1.589258], [3.164844, 3.165742, 3.168939], [4.755058, 4.755957, 4.759154], [3.171844, 3.172742, 6.342153], [4.755058, 4.755957, 7.925151], [3.164844, 3.165742, 9.515366], [4.753464, 4.754362, 11.095047], [3.170757, 6.338955, 0.004553], [4.753464, 7.923549, 1.589258], [3.171844, 6.338955, 3.17594], [4.755058, 7.921954, 4.759154], [3.170666, 6.338955, 6.342153], [4.755058, 7.921954, 7.925151], [3.171844, 6.338955, 9.508366], [4.753464, 7.923549, 11.095047], [3.17423, 9.502783, 0.004553], [4.767779, 11.089921, 1.591187], [3.164844, 9.512169, 3.168939], [4.753464, 11.09185, 4.75756], [3.171844, 9.505168, 6.342153], [4.753464, 11.09185, 7.926746], [3.164844, 9.512169, 9.515366], [4.767779, 11.089921, 11.093118], [6.338057, 0.001355, 0.004553], [7.908335, 1.58799, 1.591187], [6.338057, 0.001355, 3.174852], [7.92265, 1.586061, 4.75756], [6.338057, 0.001355, 6.342153], [7.92265, 1.586061, 7.926746], [6.338057, 0.001355, 9.509453], [7.908335, 1.58799, 11.093118], [6.338057, 3.171655, 0.004553], [7.92265, 4.754362, 1.589258], [6.338057, 3.172742, 3.17594], [7.921056, 4.755957, 4.759154], [6.338057, 3.171564, 6.342153], [7.921056, 4.755957, 7.925151], [6.338057, 3.172742, 9.508366], [7.92265, 4.754362, 11.095047], [6.338057, 6.338955, 0.004553], [7.92265, 7.923549, 1.589258], [6.338057, 6.338955, 3.174761], [7.921056, 7.921954, 4.759154], [6.338057, 6.338955, 6.342153], [7.921056, 7.921954, 7.925151], [6.338057, 6.338955, 9.509544], [7.92265, 7.923549, 11.095047], [6.338057, 9.506256, 0.004553], [7.908335, 11.089921, 1.591187], [6.338057, 9.505168, 3.17594], [7.92265, 11.09185, 4.75756], [6.338057, 9.506347, 6.342153], [7.92265, 11.09185, 7.926746], [6.338057, 9.505168, 9.508366], [7.908335, 11.089921, 11.093118], [9.476491, 0.001355, 0.004553], [11.051881, 1.625131, 1.628329], [9.501884, 0.001355, 3.178325], [11.089023, 1.58799, 4.771875], [9.505358, 0.001355, 6.342153], [11.089023, 1.58799, 7.912431], [9.501884, 0.001355, 9.50598], [11.051881, 1.625131, 11.055977], [9.501884, 3.175128, 0.004553], [11.089023, 4.768677, 1.591187], [9.511271, 3.165742, 3.168939], [11.090951, 4.754362, 4.75756], [9.50427, 3.172742, 6.342153], [11.090951, 4.754362, 7.926746], [9.511271, 3.165742, 9.515366], [11.089023, 4.768677, 11.093118], [9.505358, 6.338955, 0.004553], [11.089023, 7.909233, 1.591187], [9.50427, 6.338955, 3.17594], [11.090951, 7.923549, 4.75756], [9.505448, 6.338955, 6.342153], [11.090951, 7.923549, 7.926746], [9.50427, 6.338955, 9.508366], [11.089023, 7.909233, 11.093118], [9.501884, 9.502783, 0.004553], [11.051881, 11.052779, 1.628329], [9.511271, 9.512169, 3.168939], [11.089023, 11.089921, 4.771875], [9.50427, 9.505168, 6.342153], [11.089023, 11.089921, 7.912431], [9.511271, 9.512169, 9.515366], [11.051881, 11.052779, 11.055977]]}, "relaxed_by_dft_angstrom": {"symbols": ["K", "W", "W", "W", "W", "W", "W", "W", "W", "W", "W", "W", "W", "W", "W", "W", "W", "W", "W", "W", "W", "W", "W", "W", "W", "W", "W", "W", "W", "W", "W", "W", "W", "W", "W", "W", "W", "W", "W", "W", "W", "W", "W", "W", "W", "W", "W", "W", "W", "W", "W", "W", "W", "W", "W", "W", "W", "W", "W", "W", "W", "W", "W", "W", "W", "W", "W", "W", "W", "W", "W", "W", "W", "W", "W", "W", "W", "W", "W", "W", "W", "W", "W", "W", "W", "W", "W", "W", "W", "W", "W", "W", "W", "W", "W", "W", "W", "W", "W", "W", "W", "W", "W", "W", "W", "W", "W", "W", "W", "W", "W", "W", "W", "W", "W", "W", "W", "W", "W", "W", "W", "W", "W", "W", "W", "W", "W", "W"], "cell": [[12.6752, 0.0, 0.0], [0.0, 12.6752, 0.0], [0.0, 0.0, 12.6752]], "positions": [[0.000457, 0.001355, 0.004553], [1.622301, 1.6232, 1.626397], [0.000457, 0.001355, 3.203305], [1.587248, 1.588146, 4.771789], [0.000457, 0.001355, 6.342153], [1.587248, 1.588146, 7.912517], [0.000457, 0.001355, 9.481], [1.622301, 1.6232, 11.057909], [0.000457, 3.200108, 0.004553], [1.587248, 4.768591, 1.591344], [0.000457, 3.176307, 3.179504], [1.583806, 4.755262, 4.75846], [0.000457, 3.173563, 6.342153], [1.583806, 4.755262, 7.925846], [0.000457, 3.176307, 9.504801], [1.587248, 4.768591, 11.092962], [0.000457, 6.338955, 0.004553], [1.587248, 7.909319, 1.591344], [0.000457, 6.338955, 3.17676], [1.583806, 7.922648, 4.75846], [0.000457, 6.338955, 6.342153], [1.583806, 7.922648, 7.925846], [0.000457, 6.338955, 9.507546], [1.587248, 7.909319, 11.092962], [0.000457, 9.477803, 0.004553], [1.622301, 11.054711, 1.626397], [0.000457, 9.501604, 3.179504], [1.587248, 11.089765, 4.771789], [0.000457, 9.504348, 6.342153], [1.587248, 11.089765, 7.912517], [0.000457, 9.501604, 9.504801], [1.622301, 11.054711, 11.057909], [3.19921, 0.001355, 0.004553], [4.767693, 1.588146, 1.591344], [3.175409, 0.001355, 3.179504], [4.754364, 1.584704, 4.75846], [3.172664, 0.001355, 6.342153], [4.754364, 1.584704, 7.925846], [3.175409, 0.001355, 9.504801], [4.767693, 1.588146, 11.092962], [3.175409, 3.176307, 0.004553], [4.754364, 4.755262, 1.587902], [3.165029, 3.165927, 3.169125], [4.755397, 4.756295, 4.759493], [3.17243, 3.173328, 6.342153], [4.755397, 4.756295, 7.924813], [3.165029, 3.165927, 9.515181], [4.754364, 4.755262, 11.096404], [3.172664, 6.338955, 0.004553], [4.754364, 7.922648, 1.587902], [3.17243, 6.338955, 3.176526], [4.755397, 7.921615, 4.759493], [3.17246, 6.338955, 6.342153], [4.755397, 7.921615, 7.924813], [3.17243, 6.338955, 9.50778], [4.754364, 7.922648, 11.096404], [3.175409, 9.501604, 0.004553], [4.767693, 11.089765, 1.591344], [3.165029, 9.511984, 3.169125], [4.754364, 11.093206, 4.75846], [3.17243, 9.504582, 6.342153], [4.754364, 11.093206, 7.925846], [3.165029, 9.511984, 9.515181], [4.767693, 11.089765, 11.092962], [6.338057, 0.001355, 0.004553], [7.908421, 1.588146, 1.591344], [6.338057, 0.001355, 3.17676], [7.92175, 1.584704, 4.75846], [6.338057, 0.001355, 6.342153], [7.92175, 1.584704, 7.925846], [6.338057, 0.001355, 9.507546], [7.908421, 1.588146, 11.092962], [6.338057, 3.173563, 0.004553], [7.92175, 4.755262, 1.587902], [6.338057, 3.173328, 3.176526], [7.920717, 4.756295, 4.759493], [6.338057, 3.173358, 6.342153], [7.920717, 4.756295, 7.924813], [6.338057, 3.173328, 9.50778], [7.92175, 4.755262, 11.096404], [6.338057, 6.338955, 0.004553], [7.92175, 7.922648, 1.587902], [6.338057, 6.338955, 3.176556], [7.920717, 7.921615, 4.759493], [6.338057, 6.338955, 6.342153], [7.920717, 7.921615, 7.924813], [6.338057, 6.338955, 9.50775], [7.92175, 7.922648, 11.096404], [6.338057, 9.504348, 0.004553], [7.908421, 11.089765, 1.591344], [6.338057, 9.504582, 3.176526], [7.92175, 11.093206, 4.75846], [6.338057, 9.504552, 6.342153], [7.92175, 11.093206, 7.925846], [6.338057, 9.504582, 9.50778], [7.908421, 11.089765, 11.092962], [9.476905, 0.001355, 0.004553], [11.053813, 1.6232, 1.626397], [9.500706, 0.001355, 3.179504], [11.088866, 1.588146, 4.771789], [9.50345, 0.001355, 6.342153], [11.088866, 1.588146, 7.912517], [9.500706, 0.001355, 9.504801], [11.053813, 1.6232, 11.057909], [9.500706, 3.176307, 0.004553], [11.088866, 4.768591, 1.591344], [9.511085, 3.165927, 3.169125], [11.092308, 4.755262, 4.75846], [9.503684, 3.173328, 6.342153], [11.092308, 4.755262, 7.925846], [9.511085, 3.165927, 9.515181], [11.088866, 4.768591, 11.092962], [9.50345, 6.338955, 0.004553], [11.088866, 7.909319, 1.591344], [9.503684, 6.338955, 3.176526], [11.092308, 7.922648, 4.75846], [9.503654, 6.338955, 6.342153], [11.092308, 7.922648, 7.925846], [9.503684, 6.338955, 9.50778], [11.088866, 7.909319, 11.092962], [9.500706, 9.501604, 0.004553], [11.053813, 11.054711, 1.626397], [9.511085, 9.511984, 3.169125], [11.088866, 11.089765, 4.771789], [9.503684, 9.504582, 6.342153], [11.088866, 11.089765, 7.912517], [9.511085, 9.511984, 9.515181], [11.053813, 11.054711, 11.057909]]}}, {"cell": "clean Σ3(111) tilt boundary", "k_mesh": [5, 5, 2], "energy_eV": -998118.0298213629, "stress_GPa": [[3.2011, 0.0045, -0.0], [0.0045, 3.2063, 0.0], [-0.0, 0.0, 0.6049]], "total_site_moment_bohr_magnetons": 0.0, "start_made_by": "relaxation in the learned potential PET-OMat", "start_angstrom": {"symbols": ["W", "W", "W", "W", "W", "W", "W", "W", "W", "W", "W", "W", "W", "W", "W", "W", "W", "W", "W", "W", "W", "W", "W", "W", "W", "W", "W", "W", "W", "W", "W", "W", "W", "W", "W", "W", "W", "W", "W", "W", "W", "W", "W", "W", "W", "W", "W", "W", "W", "W", "W", "W", "W", "W", "W", "W", "W", "W", "W", "W", "W", "W", "W", "W", "W", "W", "W", "W", "W", "W", "W", "W", "W", "W", "W", "W", "W", "W", "W", "W", "W", "W", "W", "W", "W", "W", "W", "W", "W", "W", "W", "W", "W", "W", "W", "W"], "cell": [[8.96272, -0.0, -0.0], [4.48136, 7.761943, -0.0], [-2.24068, 1.293657, 22.683283]], "positions": [[3.373783, 1.951391, 17.48035], [5.614534, 3.245007, 18.725477], [7.855053, 4.538757, 19.48855], [3.374066, 1.951228, 20.377689], [5.614447, 3.245057, 21.345914], [7.854928, 4.538829, 22.229298], [1.132801, 0.657908, 0.478503], [3.373283, 1.95168, 1.361887], [5.613664, 3.245509, 2.330112], [1.132676, 0.65798, 3.219251], [3.373195, 1.95173, 3.982324], [5.613946, 3.245346, 5.227451], [5.614208, 3.245195, 16.236951], [3.373164, 4.539063, 15.473301], [3.37325, 1.951699, 14.583852], [5.613972, 3.245331, 13.614098], [3.37338, 4.538938, 12.741907], [3.373524, 1.95154, 11.819066], [5.614205, 3.245197, 10.888735], [1.132989, 0.657799, 9.965894], [3.373757, 1.951406, 9.093703], [5.614479, 3.245039, 8.123949], [1.133206, 0.657674, 7.2345], [3.373521, 1.951542, 6.47085], [5.614463, 5.832362, 17.48035], [7.855214, 7.125979, 18.725477], [10.095733, 8.419729, 19.48855], [5.614745, 5.832199, 20.377689], [7.855127, 7.126029, 21.345914], [10.095608, 8.419801, 22.229298], [3.373481, 4.538879, 0.478503], [5.613963, 5.832651, 1.361887], [7.854344, 7.126481, 2.330112], [3.373356, 4.538952, 3.219251], [5.613875, 5.832702, 3.982324], [7.854626, 7.126318, 5.227451], [7.854888, 7.126167, 16.236951], [5.613844, 8.420034, 15.473301], [5.61393, 5.83267, 14.583852], [7.854652, 7.126303, 13.614098], [5.61406, 8.419909, 12.741907], [5.614204, 5.832512, 11.819066], [7.854885, 7.126169, 10.888735], [3.373669, 4.538771, 9.965894], [5.614437, 5.832377, 9.093703], [7.855159, 7.12601, 8.123949], [3.373886, 4.538646, 7.2345], [5.614201, 5.832514, 6.47085], [-1.107577, 1.951391, 17.48035], [1.133174, 3.245007, 18.725477], [3.373693, 4.538757, 19.48855], [-1.107294, 1.951228, 20.377689], [1.133087, 3.245057, 21.345914], [3.373568, 4.538829, 22.229298], [5.614161, 0.657908, 0.478503], [7.854642, 1.95168, 1.361887], [10.095024, 3.245509, 2.330112], [5.614036, 0.65798, 3.219251], [7.854555, 1.95173, 3.982324], [10.095306, 3.245346, 5.227451], [1.132848, 3.245195, 16.236951], [7.854524, 4.539063, 15.473301], [7.85461, 1.951699, 14.583852], [1.132612, 3.245331, 13.614098], [7.85474, 4.538938, 12.741907], [7.854884, 1.95154, 11.819066], [1.132845, 3.245197, 10.888735], [5.614349, 0.657799, 9.965894], [7.855117, 1.951406, 9.093703], [1.133119, 3.245039, 8.123949], [5.614566, 0.657674, 7.2345], [7.854881, 1.951542, 6.47085], [1.133103, 5.832362, 17.48035], [3.373854, 7.125979, 18.725477], [5.614373, 8.419729, 19.48855], [1.133386, 5.832199, 20.377689], [3.373767, 7.126029, 21.345914], [5.614248, 8.419801, 22.229298], [7.854841, 4.538879, 0.478503], [10.095322, 5.832651, 1.361887], [12.335704, 7.126481, 2.330112], [7.854716, 4.538952, 3.219251], [10.095235, 5.832702, 3.982324], [12.335986, 7.126318, 5.227451], [3.373528, 7.126167, 16.236951], [10.095204, 8.420034, 15.473301], [10.09529, 5.83267, 14.583852], [3.373292, 7.126303, 13.614098], [10.09542, 8.419909, 12.741907], [10.095564, 5.832512, 11.819066], [3.373525, 7.126169, 10.888735], [7.855029, 4.538771, 9.965894], [10.095797, 5.832377, 9.093703], [3.373799, 7.12601, 8.123949], [7.855245, 4.538646, 7.2345], [10.095561, 5.832514, 6.47085]]}, "relaxed_by_dft_angstrom": {"symbols": ["W", "W", "W", "W", "W", "W", "W", "W", "W", "W", "W", "W", "W", "W", "W", "W", "W", "W", "W", "W", "W", "W", "W", "W", "W", "W", "W", "W", "W", "W", "W", "W", "W", "W", "W", "W", "W", "W", "W", "W", "W", "W", "W", "W", "W", "W", "W", "W", "W", "W", "W", "W", "W", "W", "W", "W", "W", "W", "W", "W", "W", "W", "W", "W", "W", "W", "W", "W", "W", "W", "W", "W", "W", "W", "W", "W", "W", "W", "W", "W", "W", "W", "W", "W", "W", "W", "W", "W", "W", "W", "W", "W", "W", "W", "W", "W"], "cell": [[8.96272, 0.0, 0.0], [4.48136, 7.761943, 0.0], [-2.24068, 1.293657, 22.683283]], "positions": [[3.37345, 1.951583, 17.48807], [5.614173, 3.245215, 18.728719], [7.8549, 4.538845, 19.471028], [3.373553, 1.951524, 20.388191], [5.614162, 3.245222, 21.335154], [7.854886, 4.538853, 22.244527], [1.132843, 0.657884, 0.463274], [3.373567, 1.951516, 1.372647], [5.614177, 3.245213, 2.31961], [1.132829, 0.657892, 3.236773], [3.373556, 1.951522, 3.979082], [5.61428, 3.245154, 5.219731], [5.614155, 3.245226, 16.237531], [3.373458, 4.538893, 15.479676], [3.373469, 1.951572, 14.577424], [5.614112, 3.245251, 13.626086], [3.373487, 4.538876, 12.730171], [3.373558, 1.951521, 11.828872], [5.614171, 3.245217, 10.878929], [1.132883, 0.657861, 9.97763], [3.373617, 1.951486, 9.081715], [5.614261, 3.245165, 8.130377], [1.132911, 0.657844, 7.228125], [3.373575, 1.951511, 6.47027], [5.61413, 5.832555, 17.48807], [7.854853, 7.126187, 18.728719], [10.09558, 8.419817, 19.471028], [5.614233, 5.832495, 20.388191], [7.854842, 7.126193, 21.335154], [10.095566, 8.419825, 22.244527], [3.373523, 4.538855, 0.463274], [5.614247, 5.832487, 1.372647], [7.854857, 7.126185, 2.31961], [3.373509, 4.538863, 3.236773], [5.614236, 5.832494, 3.979082], [7.85496, 7.126125, 5.219731], [7.854835, 7.126198, 16.237531], [5.614138, 8.419864, 15.479676], [5.614149, 5.832544, 14.577424], [7.854792, 7.126222, 13.626086], [5.614167, 8.419848, 12.730171], [5.614238, 5.832492, 11.828872], [7.854851, 7.126188, 10.878929], [3.373563, 4.538832, 9.97763], [5.614297, 5.832458, 9.081715], [7.854941, 7.126136, 8.130377], [3.373591, 4.538816, 7.228125], [5.614255, 5.832483, 6.47027], [-1.10791, 1.951583, 17.48807], [1.132813, 3.245215, 18.728719], [3.37354, 4.538845, 19.471028], [-1.107807, 1.951524, 20.388191], [1.132802, 3.245222, 21.335154], [3.373526, 4.538853, 22.244527], [5.614203, 0.657884, 0.463274], [7.854927, 1.951516, 1.372647], [10.095537, 3.245213, 2.31961], [5.614189, 0.657892, 3.236773], [7.854916, 1.951522, 3.979082], [10.09564, 3.245154, 5.219731], [1.132795, 3.245226, 16.237531], [7.854818, 4.538893, 15.479676], [7.854829, 1.951572, 14.577424], [1.132752, 3.245251, 13.626086], [7.854847, 4.538876, 12.730171], [7.854918, 1.951521, 11.828872], [1.132811, 3.245217, 10.878929], [5.614243, 0.657861, 9.97763], [7.854977, 1.951486, 9.081715], [1.132901, 3.245165, 8.130377], [5.614271, 0.657844, 7.228125], [7.854935, 1.951511, 6.47027], [1.13277, 5.832555, 17.48807], [3.373493, 7.126187, 18.728719], [5.61422, 8.419817, 19.471028], [1.132873, 5.832495, 20.388191], [3.373482, 7.126193, 21.335154], [5.614206, 8.419825, 22.244527], [7.854883, 4.538855, 0.463274], [10.095607, 5.832487, 1.372647], [12.336217, 7.126185, 2.31961], [7.854869, 4.538863, 3.236773], [10.095596, 5.832494, 3.979082], [12.33632, 7.126125, 5.219731], [3.373475, 7.126198, 16.237531], [10.095498, 8.419864, 15.479676], [10.095509, 5.832544, 14.577424], [3.373432, 7.126222, 13.626086], [10.095527, 8.419848, 12.730171], [10.095598, 5.832492, 11.828872], [3.373491, 7.126188, 10.878929], [7.854923, 4.538832, 9.97763], [10.095657, 5.832458, 9.081715], [3.373581, 7.126136, 8.130377], [7.854951, 4.538816, 7.228125], [10.095615, 5.832483, 6.47027]]}}, {"cell": "Σ3(111) tilt boundary with one K", "site": "in place of one W, 0.6 Å from site 2, 17 neighbours at 2.71–3.64 Å and the next at 4.54", "energy_from_the_grain_eV": -2.438, "k_mesh": [5, 5, 2], "energy_eV": -989257.7950342951, "stress_GPa": [[1.9134, 0.0003, -0.0018], [0.0003, 1.9137, 0.0011], [-0.0018, 0.0011, -0.5999]], "total_site_moment_bohr_magnetons": 0.0, "start_made_by": "relaxation in the learned potential PET-OMat", "start_angstrom": {"symbols": ["W", "W", "W", "W", "W", "W", "W", "W", "W", "K", "W", "W", "W", "W", "W", "W", "W", "W", "W", "W", "W", "W", "W", "W", "W", "W", "W", "W", "W", "W", "W", "W", "W", "W", "W", "W", "W", "W", "W", "W", "W", "W", "W", "W", "W", "W", "W", "W", "W", "W", "W", "W", "W", "W", "W", "W", "W", "W", "W", "W", "W", "W", "W", "W", "W", "W", "W", "W", "W", "W", "W", "W", "W", "W", "W", "W", "W", "W", "W", "W", "W", "W", "W", "W", "W", "W", "W", "W", "W", "W", "W", "W", "W", "W", "W", "W"], "cell": [[8.96272, 0.0, 0.0], [4.48136, 7.761943, 0.0], [-2.24068, 1.293657, 22.683283]], "positions": [[3.374997, 1.954551, 17.484301], [5.621306, 3.245538, 18.721658], [7.856665, 4.540859, 19.467398], [3.375599, 1.958422, 20.376315], [5.615087, 3.24913, 21.321441], [7.856699, 4.544601, 22.236567], [1.134959, 0.661104, 0.457133], [3.361555, 1.94749, 1.359786], [5.616147, 3.248517, 2.256731], [1.136151, 0.660416, 3.890656], [3.480458, 2.015026, 3.973624], [5.61595, 3.248631, 5.164262], [5.61335, 3.250132, 16.234293], [3.373428, 4.543352, 15.48014], [3.373626, 1.955601, 14.579436], [5.614199, 3.249643, 13.626626], [3.374219, 4.542896, 12.733381], [3.373986, 1.955816, 11.834152], [5.614374, 3.249541, 10.879989], [1.133001, 0.662234, 9.992567], [3.373229, 1.955591, 9.087931], [5.614506, 3.249466, 8.11039], [1.132775, 0.662364, 7.258312], [3.351148, 1.943429, 6.473765], [5.61618, 5.836393, 17.484301], [7.856844, 7.129479, 18.725878], [10.098565, 8.423943, 19.467398], [5.613129, 5.833937, 20.376315], [7.856773, 7.129519, 21.327418], [10.09534, 8.422043, 22.236567], [3.378299, 4.54054, 0.431844], [5.615574, 5.851565, 1.359786], [7.894935, 7.107487, 2.303408], [3.371616, 4.544397, 3.209584], [5.616537, 5.714824, 3.973624], [7.953393, 7.073736, 5.254719], [7.854484, 7.130842, 16.237328], [5.613617, 8.424607, 15.481372], [5.614585, 5.837056, 14.579436], [7.855114, 7.130478, 13.629189], [5.614322, 8.4242, 12.735205], [5.614579, 5.836637, 11.834152], [7.856049, 7.129938, 10.886023], [3.378372, 4.540497, 9.984577], [5.614394, 5.837404, 9.087931], [7.85839, 7.128586, 8.153795], [3.380054, 4.539526, 7.238406], [5.613888, 5.862608, 6.473765], [-1.106403, 1.955154, 17.490029], [1.129821, 3.245556, 18.722048], [3.375323, 4.542257, 19.453275], [-1.105823, 1.954821, 20.401842], [1.135259, 3.249054, 21.321608], [3.375625, 4.542082, 22.233086], [5.616176, 0.664355, 0.431647], [7.870344, 1.947057, 1.360126], [10.097294, 3.29207, 2.305433], [5.615715, 0.657072, 3.208761], [7.752698, 2.014979, 3.972736], [10.096848, 3.36049, 5.254226], [1.133099, 3.25014, 16.234727], [7.854378, 4.543056, 15.481067], [7.854835, 1.95601, 14.57935], [1.132844, 3.250008, 13.628463], [7.854598, 4.5429, 12.733694], [7.855002, 1.955915, 11.834262], [1.13309, 3.250628, 10.885748], [5.614509, 0.667618, 9.984827], [7.855664, 1.95553, 9.087876], [1.132879, 3.253544, 8.153451], [5.613865, 0.670671, 7.238535], [7.877645, 1.942841, 6.473273], [1.133642, 5.836493, 17.484349], [3.375548, 7.13527, 18.722048], [5.61485, 8.423894, 19.467527], [1.138049, 5.833948, 20.376376], [3.375239, 7.128811, 21.321608], [5.61843, 8.421828, 22.236518], [7.854112, 4.540573, 0.431647], [10.097841, 5.835639, 1.368294], [12.300362, 7.107897, 2.305433], [7.860189, 4.544614, 3.208761], [10.097246, 5.835983, 3.99032], [12.240886, 7.074073, 5.254226], [3.373218, 7.13014, 16.234727], [10.095519, 8.424826, 15.481067], [10.095192, 5.837169, 14.580219], [3.373205, 7.130426, 13.628463], [10.095764, 8.424715, 12.733694], [10.095798, 5.836818, 11.835621], [3.372791, 7.129903, 10.885748], [7.850452, 4.540385, 9.984827], [10.095654, 5.836902, 9.092753], [3.37016, 7.128628, 8.153451], [7.847486, 4.539416, 7.238535], [10.094928, 5.837321, 6.484021]]}, "relaxed_by_dft_angstrom": {"symbols": ["W", "W", "W", "W", "W", "W", "W", "W", "W", "K", "W", "W", "W", "W", "W", "W", "W", "W", "W", "W", "W", "W", "W", "W", "W", "W", "W", "W", "W", "W", "W", "W", "W", "W", "W", "W", "W", "W", "W", "W", "W", "W", "W", "W", "W", "W", "W", "W", "W", "W", "W", "W", "W", "W", "W", "W", "W", "W", "W", "W", "W", "W", "W", "W", "W", "W", "W", "W", "W", "W", "W", "W", "W", "W", "W", "W", "W", "W", "W", "W", "W", "W", "W", "W", "W", "W", "W", "W", "W", "W", "W", "W", "W", "W", "W", "W"], "cell": [[8.96272, 0.0, 0.0], [4.48136, 7.761943, 0.0], [-2.24068, 1.293657, 22.683283]], "positions": [[3.374412, 1.953655, 17.482821], [5.626448, 3.24257, 18.716405], [7.856848, 4.544506, 19.472092], [3.375384, 1.959258, 20.364227], [5.61577, 3.248735, 21.321835], [7.856646, 4.543947, 22.224152], [1.134575, 0.661325, 0.458947], [3.354877, 1.943161, 1.353934], [5.615983, 3.248612, 2.241806], [1.134458, 0.661393, 3.886088], [3.479084, 2.015021, 3.971217], [5.61512, 3.24911, 5.139047], [5.610028, 3.25205, 16.234312], [3.374634, 4.542655, 15.481522], [3.373804, 1.954786, 14.582405], [5.614305, 3.249581, 13.626706], [3.373801, 4.543136, 12.738367], [3.373905, 1.955418, 11.836657], [5.614346, 3.249557, 10.889465], [1.13303, 0.662217, 9.995408], [3.373169, 1.955346, 9.096102], [5.614373, 3.249541, 8.10792], [1.132895, 0.662295, 7.269317], [3.348521, 1.940926, 6.478364], [5.616664, 5.837348, 17.482821], [7.85685, 7.129475, 18.7196], [10.095498, 8.421962, 19.472092], [5.612297, 5.833704, 20.364227], [7.856606, 7.129616, 21.325191], [10.095881, 8.422417, 22.224152], [3.380816, 4.539086, 0.431238], [5.615983, 5.859513, 1.353934], [7.89771, 7.105885, 2.304405], [3.365065, 4.54818, 3.182569], [5.615854, 5.716016, 3.971217], [7.951929, 7.074581, 5.25657], [7.85511, 7.13048, 16.235806], [5.612722, 8.425123, 15.486259], [5.61538, 5.837309, 14.582405], [7.855978, 7.129979, 13.632228], [5.613646, 8.42459, 12.739401], [5.614882, 5.836906, 11.836657], [7.857009, 7.129384, 10.89426], [3.381955, 4.538429, 9.987799], [5.614578, 5.837579, 9.096102], [7.860037, 7.127636, 8.163118], [3.379074, 4.540092, 7.254187], [5.614742, 5.866134, 6.478364], [-1.106928, 1.955458, 17.505489], [1.124122, 3.242554, 18.716868], [3.375107, 4.542382, 19.445406], [-1.105791, 1.954801, 20.393568], [1.134882, 3.248625, 21.322172], [3.375438, 4.542191, 22.220042], [5.616126, 0.667656, 0.431265], [7.877114, 1.943148, 1.353803], [10.097183, 3.296044, 2.304392], [5.615715, 0.649799, 3.182537], [7.752335, 2.015189, 3.971068], [10.096393, 3.359982, 5.256032], [1.137727, 3.252282, 16.23514], [7.854477, 4.540866, 15.485895], [7.855077, 1.955871, 14.588637], [1.133221, 3.250644, 13.629827], [7.854968, 4.542188, 12.739681], [7.854872, 1.955989, 11.837353], [1.133136, 3.251828, 10.894352], [5.614525, 0.671626, 9.987835], [7.855902, 1.955394, 9.096603], [1.133266, 3.255241, 8.162872], [5.614782, 0.668046, 7.255055], [7.880716, 1.941068, 6.477751], [1.132156, 5.83735, 17.481869], [3.375299, 7.141706, 18.716868], [5.617896, 8.422136, 19.472251], [1.138566, 5.83365, 20.364173], [3.375421, 7.129353, 21.322172], [5.617554, 8.422333, 22.224529], [7.851228, 4.538966, 0.431265], [10.097334, 5.835932, 1.351835], [12.296866, 7.106006, 2.304392], [7.866487, 4.548251, 3.182537], [10.097271, 5.835968, 3.994015], [12.241098, 7.074721, 5.256032], [3.373677, 7.12506, 16.23514], [10.097465, 8.425836, 15.485895], [10.094717, 5.837443, 14.582316], [3.372842, 7.129782, 13.629827], [10.096566, 8.424749, 12.739681], [10.095392, 5.837053, 11.833816], [3.371774, 7.129263, 10.894352], [7.846989, 4.538367, 9.987835], [10.09583, 5.8368, 9.105463], [3.368883, 7.127444, 8.162872], [7.850218, 4.539935, 7.255055], [10.095711, 5.836869, 6.49165]]}}, {"cell": "Σ3(111) tilt boundary with one K", "site": "in place of one W, 0.0 Å from site 3, 14 neighbours at 2.98–3.31 Å and the next at 4.48", "energy_from_the_grain_eV": -2.339, "k_mesh": [5, 5, 2], "energy_eV": -989257.6529219898, "stress_GPa": [[1.7035, 0.0002, -0.0017], [0.0002, 1.7038, 0.001], [-0.0017, 0.001, -1.6961]], "total_site_moment_bohr_magnetons": 0.0, "start_made_by": "relaxation in the learned potential PET-OMat", "start_angstrom": {"symbols": ["W", "W", "W", "W", "W", "W", "W", "W", "W", "W", "W", "W", "W", "W", "W", "W", "W", "W", "W", "W", "W", "W", "W", "W", "W", "W", "W", "W", "W", "W", "W", "W", "W", "W", "W", "W", "W", "W", "W", "W", "W", "W", "W", "W", "W", "W", "W", "W", "W", "W", "W", "W", "W", "W", "W", "W", "W", "W", "W", "K", "W", "W", "W", "W", "W", "W", "W", "W", "W", "W", "W", "W", "W", "W", "W", "W", "W", "W", "W", "W", "W", "W", "W", "W", "W", "W", "W", "W", "W", "W", "W", "W", "W", "W", "W", "W"], "cell": [[8.96272, 0.0, 0.0], [4.48136, 7.761943, 0.0], [-2.24068, 1.293657, 22.683283]], "positions": [[3.374839, 1.955222, 17.489013], [5.616392, 3.248136, 18.725118], [7.857031, 4.542056, 19.455172], [3.375986, 1.954561, 20.373015], [5.615982, 3.248215, 21.319706], [7.857079, 4.542028, 22.228341], [1.135168, 0.657784, 0.430871], [3.386458, 1.948515, 1.346952], [5.6164, 3.269769, 2.273324], [1.134974, 0.646177, 3.193341], [3.456988, 1.907794, 3.947062], [5.617509, 3.284764, 5.223323], [5.613395, 3.250158, 16.243378], [3.372976, 4.543744, 15.494615], [3.373501, 1.955995, 14.59595], [5.613857, 3.249832, 13.644812], [3.37146, 4.542286, 12.753758], [3.374207, 1.955589, 11.855346], [5.614057, 3.253808, 10.910778], [1.132794, 0.65915, 10.018181], [3.384403, 1.9497, 9.116984], [5.613894, 3.270882, 8.185987], [1.132134, 0.647245, 7.281376], [3.45264, 1.910304, 6.511126], [5.615472, 5.836221, 17.489821], [7.85728, 7.129467, 18.725118], [10.097769, 8.422994, 19.457119], [5.618481, 5.834484, 20.373249], [7.857006, 7.129783, 21.319706], [10.101276, 8.42097, 22.220614], [3.378618, 4.543554, 0.430871], [5.616394, 5.835689, 1.353674], [7.838548, 7.118644, 2.273324], [3.388574, 4.549525, 3.193341], [5.616841, 5.835432, 3.980544], [7.826118, 7.110186, 5.223323], [7.85403, 7.131052, 16.243378], [5.613542, 8.424518, 15.494615], [5.613882, 5.83714, 14.595701], [7.854544, 7.130815, 13.644812], [5.614047, 8.426561, 12.753758], [5.614171, 5.836972, 11.857556], [7.8512, 7.128654, 10.910778], [3.376248, 4.544927, 10.018181], [5.614251, 5.836926, 9.110444], [7.836333, 7.120258, 8.185987], [3.386227, 4.55145, 7.281376], [5.613768, 5.837205, 6.47924], [-1.106471, 1.95517, 17.48947], [1.135395, 3.248165, 18.72445], [3.375612, 4.542129, 19.456962], [-1.105425, 1.956657, 20.373242], [1.135254, 3.248248, 21.319298], [3.375873, 4.545788, 22.220492], [5.616439, 0.661034, 0.4383], [7.845857, 1.948461, 1.347284], [10.09808, 3.248186, 2.234892], [5.616313, 0.661107, 3.235934], [7.7775, 1.907602, 3.947256], [10.097363, 3.248601, 5.224329], [1.132226, 3.249996, 16.242183], [7.854065, 4.543769, 15.494833], [7.854252, 1.956113, 14.595969], [1.132455, 3.249864, 13.644908], [7.856628, 4.54229, 12.753925], [7.854078, 1.95553, 11.855346], [1.132556, 3.249806, 10.901646], [5.613947, 0.662473, 10.010195], [7.843293, 1.949568, 9.116801], [1.132543, 3.249814, 8.224551], [5.612985, 0.663027, 7.234783], [7.775431, 1.910162, 6.511232], [1.134229, 5.836177, 17.48947], [3.375893, 7.129243, 18.724413], [5.616258, 8.423042, 19.456962], [1.133466, 5.834528, 20.373242], [3.375672, 7.12937, 21.317596], [5.61322, 8.420987, 22.220492], [7.854133, 4.54373, 0.430976], [10.097564, 5.848533, 1.347284], [12.357259, 7.118478, 2.273288], [7.844353, 4.549376, 3.193462], [10.09877, 5.92816, 3.947256], [12.369088, 7.111648, 5.223633], [3.372987, 7.130921, 16.242858], [10.094898, 8.424652, 15.494521], [10.095134, 5.837436, 14.595969], [3.373184, 7.130806, 13.644753], [10.095423, 8.42435, 12.754005], [10.095553, 5.837878, 11.855346], [3.377053, 7.128573, 10.91064], [7.851829, 4.54506, 10.018344], [10.095322, 5.850198, 9.116801], [3.391421, 7.120277, 8.186266], [7.841059, 4.551278, 7.282055], [10.095519, 5.928672, 6.511232]]}, "relaxed_by_dft_angstrom": {"symbols": ["W", "W", "W", "W", "W", "W", "W", "W", "W", "W", "W", "W", "W", "W", "W", "W", "W", "W", "W", "W", "W", "W", "W", "W", "W", "W", "W", "W", "W", "W", "W", "W", "W", "W", "W", "W", "W", "W", "W", "W", "W", "W", "W", "W", "W", "W", "W", "W", "W", "W", "W", "W", "W", "W", "W", "W", "W", "W", "W", "K", "W", "W", "W", "W", "W", "W", "W", "W", "W", "W", "W", "W", "W", "W", "W", "W", "W", "W", "W", "W", "W", "W", "W", "W", "W", "W", "W", "W", "W", "W", "W", "W", "W", "W", "W", "W"], "cell": [[8.96272, 0.0, 0.0], [4.48136, 7.761943, 0.0], [-2.24068, 1.293657, 22.683283]], "positions": [[3.374488, 1.955425, 17.494279], [5.615012, 3.246719, 18.720865], [7.857013, 4.542067, 19.448408], [3.37585, 1.954639, 20.365464], [5.612725, 3.246064, 21.316515], [7.857249, 4.541931, 22.224288], [1.135127, 0.660555, 0.429401], [3.38794, 1.947659, 1.337607], [5.616309, 3.276994, 2.267006], [1.134967, 0.651859, 3.184628], [3.46795, 1.901465, 3.938467], [5.615319, 3.304316, 5.221867], [5.615664, 3.25202, 16.244478], [3.373343, 4.543438, 15.504207], [3.374665, 1.955323, 14.603886], [5.613871, 3.251061, 13.64787], [3.370104, 4.541169, 12.761944], [3.376346, 1.954353, 11.859042], [5.614043, 3.253472, 10.921515], [1.132662, 0.662368, 10.019318], [3.386707, 1.948371, 9.124136], [5.614038, 3.27687, 8.192375], [1.132713, 0.652001, 7.284655], [3.462603, 1.904552, 6.518873], [5.614325, 5.836884, 17.487622], [7.857817, 7.131371, 18.720865], [10.098833, 8.42238, 19.45066], [5.62079, 5.833151, 20.362574], [7.857241, 7.133679, 21.316515], [10.10138, 8.42091, 22.20839], [3.376198, 4.542204, 0.429401], [5.616325, 5.835729, 1.347217], [7.832246, 7.11511, 2.267006], [3.383649, 4.54669, 3.184628], [5.616225, 5.835786, 3.976196], [7.80809, 7.102307, 5.221867], [7.853552, 7.128156, 16.244478], [5.613991, 8.424353, 15.504207], [5.613744, 5.837219, 14.594386], [7.853487, 7.130188, 13.64787], [5.614336, 8.428293, 12.761944], [5.613926, 5.837114, 11.854758], [7.851484, 7.128834, 10.921515], [3.373395, 4.543433, 10.019318], [5.614029, 5.837055, 9.115454], [7.831218, 7.117139, 8.192375], [3.382399, 4.548571, 7.284655], [5.614321, 5.836886, 6.481386], [-1.106733, 1.9546, 17.491322], [1.136604, 3.247468, 18.718813], [3.375917, 4.543175, 19.449896], [-1.105345, 1.959288, 20.36252], [1.138838, 3.246178, 21.316049], [3.375854, 4.54599, 22.20806], [5.616554, 0.660968, 0.434649], [7.845052, 1.947709, 1.337588], [10.09791, 3.248285, 2.247592], [5.616295, 0.661117, 3.209055], [7.764616, 1.901848, 3.938117], [10.096085, 3.249338, 5.232642], [1.131178, 3.250601, 16.241868], [7.854936, 4.543266, 15.502035], [7.85335, 1.95504, 14.600911], [1.132903, 3.249605, 13.646895], [7.857988, 4.541504, 12.761019], [7.851624, 1.954213, 11.858843], [1.132563, 3.249801, 10.908565], [5.614081, 0.662396, 10.016798], [7.841468, 1.948186, 9.124174], [1.132827, 3.249649, 8.212719], [5.613995, 0.662446, 7.257758], [7.765477, 1.90416, 6.518704], [1.134592, 5.836689, 17.491322], [3.375282, 7.129595, 18.726385], [5.615505, 8.422255, 19.449896], [1.131226, 5.833143, 20.36252], [3.375672, 7.12937, 21.319292], [5.613036, 8.420903, 22.20806], [7.856719, 4.542237, 0.429456], [10.097813, 5.849605, 1.337588], [12.363405, 7.114929, 2.26739], [7.848767, 4.546828, 3.184092], [10.097312, 5.942194, 3.938117], [12.384746, 7.102608, 5.222669], [3.374568, 7.130008, 16.248732], [10.095652, 8.424217, 15.502669], [10.095612, 5.838753, 14.600911], [3.374594, 7.129993, 13.649591], [10.095054, 8.424562, 12.761893], [10.095466, 5.840661, 11.858843], [3.376581, 7.128845, 10.922004], [7.854768, 4.543363, 10.019125], [10.095608, 5.85247, 9.124174], [3.396819, 7.117161, 8.192491], [7.845997, 4.548427, 7.284308], [10.09574, 5.940294, 6.518704]]}}, {"cell": "clean Σ5(310) tilt boundary", "k_mesh": [4, 3, 2], "energy_eV": -1122879.6833611936, "stress_GPa": [[5.3505, -0.0, -0.0], [-0.0, 3.3657, -0.0], [-0.0, -0.0, 0.2856]], "total_site_moment_bohr_magnetons": 0.0, "start_made_by": "relaxation in the learned potential PET-OMat", "start_angstrom": {"symbols": ["W", "W", "W", "W", "W", "W", "W", "W", "W", "W", "W", "W", "W", "W", "W", "W", "W", "W", "W", "W", "W", "W", "W", "W", "W", "W", "W", "W", "W", "W", "W", "W", "W", "W", "W", "W", "W", "W", "W", "W", "W", "W", "W", "W", "W", "W", "W", "W", "W", "W", "W", "W", "W", "W", "W", "W", "W", "W", "W", "W", "W", "W", "W", "W", "W", "W", "W", "W", "W", "W", "W", "W", "W", "W", "W", "W", "W", "W", "W", "W", "W", "W", "W", "W", "W", "W", "W", "W", "W", "W", "W", "W", "W", "W", "W", "W", "W", "W", "W", "W", "W", "W", "W", "W", "W", "W", "W", "W"], "cell": [[9.5064, 0.0, 0.0], [0.0, 10.020625, -0.0], [0.0, 0.0, 18.675206]], "positions": [[2.373036, 4.049415, 14.532093], [3.667235, 2.016267, 15.774028], [3.725442, 5.015273, 16.673245], [2.123932, 3.023642, 17.701114], [0.545757, 0.999343, 0.038928], [3.714557, 4.023416, 1.012449], [2.123932, 1.999118, 2.02547], [2.141042, 5.017799, 3.053339], [3.667235, 3.006492, 3.952556], [1.078836, 2.016267, 13.290159], [2.605029, 0.00496, 12.390942], [2.622139, 3.023642, 11.363073], [1.031514, 0.999343, 10.350052], [8.953514, 9.033728, 9.376531], [2.622139, 1.999118, 8.363511], [1.020629, 0.007487, 7.335642], [1.078836, 3.006492, 6.436425], [2.373036, 0.973344, 5.19449], [3.957436, 9.059728, 14.532093], [5.251635, 7.02658, 15.774028], [5.309842, 0.00496, 16.673245], [3.708332, 8.033954, 17.701114], [2.130157, 6.009656, 0.038928], [5.298957, 9.033728, 1.012449], [3.708332, 7.00943, 2.02547], [3.725442, 0.007487, 3.053339], [5.251635, 8.016805, 3.952556], [2.663236, 7.02658, 13.290159], [4.189429, 5.015273, 12.390942], [4.206539, 8.033954, 11.363073], [2.615914, 6.009656, 10.350052], [1.031514, 4.023416, 9.376531], [4.206539, 7.00943, 8.363511], [2.605029, 5.017799, 7.335642], [2.663236, 8.016805, 6.436425], [3.957436, 5.983657, 5.19449], [5.541836, 4.049415, 14.532093], [6.836035, 2.016267, 15.774028], [6.894242, 5.015273, 16.673245], [5.292732, 3.023642, 17.701114], [3.714557, 0.999343, 0.038928], [6.883357, 4.023416, 1.012449], [5.292732, 1.999118, 2.02547], [5.309842, 5.017799, 3.053339], [6.836035, 3.006492, 3.952556], [4.247636, 2.016267, 13.290159], [5.773829, 0.00496, 12.390942], [5.790939, 3.023642, 11.363073], [4.200314, 0.999343, 10.350052], [2.615914, 9.033728, 9.376531], [5.790939, 1.999118, 8.363511], [4.189429, 0.007487, 7.335642], [4.247636, 3.006492, 6.436425], [5.541836, 0.973344, 5.19449], [7.126236, 9.059728, 14.532093], [8.420435, 7.02658, 15.774028], [8.478642, 0.00496, 16.673245], [6.877132, 8.033954, 17.701114], [5.298957, 6.009656, 0.038928], [8.467757, 9.033728, 1.012449], [6.877132, 7.00943, 2.02547], [6.894242, 0.007487, 3.053339], [8.420435, 8.016805, 3.952556], [5.832036, 7.02658, 13.290159], [7.358229, 5.015273, 12.390942], [7.375339, 8.033954, 11.363073], [5.784714, 6.009656, 10.350052], [4.200314, 4.023416, 9.376531], [7.375339, 7.00943, 8.363511], [5.773829, 5.017799, 7.335642], [5.832036, 8.016805, 6.436425], [7.126236, 5.983657, 5.19449], [8.710636, 4.049415, 14.532093], [0.498435, 2.016267, 15.774028], [0.556642, 5.015273, 16.673245], [8.461532, 3.023642, 17.701114], [6.883357, 0.999343, 0.038928], [0.545757, 4.023416, 1.012449], [8.461532, 1.999118, 2.02547], [8.478642, 5.017799, 3.053339], [0.498435, 3.006492, 3.952556], [7.416436, 2.016267, 13.290159], [8.942629, 0.00496, 12.390942], [8.959739, 3.023642, 11.363073], [7.369114, 0.999343, 10.350052], [5.784714, 9.033728, 9.376531], [8.959739, 1.999118, 8.363511], [7.358229, 0.007487, 7.335642], [7.416436, 3.006492, 6.436425], [8.710636, 0.973344, 5.19449], [0.788636, 9.059728, 14.532093], [2.082835, 7.02658, 15.774028], [2.141042, 0.00496, 16.673245], [0.539532, 8.033954, 17.701114], [8.467757, 6.009656, 0.038928], [2.130157, 9.033728, 1.012449], [0.539532, 7.00943, 2.02547], [0.556642, 0.007487, 3.053339], [2.082835, 8.016805, 3.952556], [9.000836, 7.02658, 13.290159], [1.020629, 5.015273, 12.390942], [1.037739, 8.033954, 11.363073], [8.953514, 6.009656, 10.350052], [7.369114, 4.023416, 9.376531], [1.037739, 7.00943, 8.363511], [8.942629, 5.017799, 7.335642], [9.000836, 8.016805, 6.436425], [0.788636, 5.983657, 5.19449]]}, "relaxed_by_dft_angstrom": {"symbols": ["W", "W", "W", "W", "W", "W", "W", "W", "W", "W", "W", "W", "W", "W", "W", "W", "W", "W", "W", "W", "W", "W", "W", "W", "W", "W", "W", "W", "W", "W", "W", "W", "W", "W", "W", "W", "W", "W", "W", "W", "W", "W", "W", "W", "W", "W", "W", "W", "W", "W", "W", "W", "W", "W", "W", "W", "W", "W", "W", "W", "W", "W", "W", "W", "W", "W", "W", "W", "W", "W", "W", "W", "W", "W", "W", "W", "W", "W", "W", "W", "W", "W", "W", "W", "W", "W", "W", "W", "W", "W", "W", "W", "W", "W", "W", "W", "W", "W", "W", "W", "W", "W", "W", "W", "W", "W", "W", "W"], "cell": [[9.5064, 0.0, 0.0], [0.0, 10.020625, 0.0], [0.0, 0.0, 18.675206]], "positions": [[2.373036, 4.037517, 14.532093], [3.594431, 2.003115, 15.765223], [3.662428, 5.007804, 16.67887], [2.076861, 3.022158, 17.704202], [0.490946, 1.002311, 0.036377], [3.659746, 4.020448, 1.015001], [2.076861, 2.000601, 2.022382], [2.078028, 5.025268, 3.047714], [3.594431, 3.019645, 3.961361], [1.15164, 2.003115, 13.298964], [2.668043, -0.002508, 12.385317], [2.66921, 3.022158, 11.359985], [1.086325, 1.002311, 10.352604], [9.008325, 9.030761, 9.37398], [2.66921, 2.000601, 8.366599], [1.083643, 0.014955, 7.341267], [1.15164, 3.019645, 6.42762], [2.373036, 0.985242, 5.19449], [3.957436, 9.047829, 14.532093], [5.178831, 7.013427, 15.765223], [5.246828, -0.002508, 16.67887], [3.661261, 8.032471, 17.704202], [2.075346, 6.012623, 0.036377], [5.244146, 9.030761, 1.015001], [3.661261, 7.010914, 2.022382], [3.662428, 0.014955, 3.047714], [5.178831, 8.029957, 3.961361], [2.73604, 7.013427, 13.298964], [4.252443, 5.007804, 12.385317], [4.25361, 8.032471, 11.359985], [2.670725, 6.012623, 10.352604], [1.086325, 4.020448, 9.37398], [4.25361, 7.010914, 8.366599], [2.668043, 5.025268, 7.341267], [2.73604, 8.029957, 6.42762], [3.957436, 5.995555, 5.19449], [5.541836, 4.037517, 14.532093], [6.763231, 2.003115, 15.765223], [6.831228, 5.007804, 16.67887], [5.245661, 3.022158, 17.704202], [3.659746, 1.002311, 0.036377], [6.828546, 4.020448, 1.015001], [5.245661, 2.000601, 2.022382], [5.246828, 5.025268, 3.047714], [6.763231, 3.019645, 3.961361], [4.32044, 2.003115, 13.298964], [5.836843, -0.002508, 12.385317], [5.83801, 3.022158, 11.359985], [4.255125, 1.002311, 10.352604], [2.670725, 9.030761, 9.37398], [5.83801, 2.000601, 8.366599], [4.252443, 0.014955, 7.341267], [4.32044, 3.019645, 6.42762], [5.541836, 0.985242, 5.19449], [7.126236, 9.047829, 14.532093], [8.347631, 7.013427, 15.765223], [8.415628, -0.002508, 16.67887], [6.830061, 8.032471, 17.704202], [5.244146, 6.012623, 0.036377], [8.412946, 9.030761, 1.015001], [6.830061, 7.010914, 2.022382], [6.831228, 0.014955, 3.047714], [8.347631, 8.029957, 3.961361], [5.90484, 7.013427, 13.298964], [7.421243, 5.007804, 12.385317], [7.42241, 8.032471, 11.359985], [5.839525, 6.012623, 10.352604], [4.255125, 4.020448, 9.37398], [7.42241, 7.010914, 8.366599], [5.836843, 5.025268, 7.341267], [5.90484, 8.029957, 6.42762], [7.126236, 5.995555, 5.19449], [8.710636, 4.037517, 14.532093], [0.425631, 2.003115, 15.765223], [0.493628, 5.007804, 16.67887], [8.414461, 3.022158, 17.704202], [6.828546, 1.002311, 0.036377], [0.490946, 4.020448, 1.015001], [8.414461, 2.000601, 2.022382], [8.415628, 5.025268, 3.047714], [0.425631, 3.019645, 3.961361], [7.48924, 2.003115, 13.298964], [9.005643, -0.002508, 12.385317], [9.00681, 3.022158, 11.359985], [7.423925, 1.002311, 10.352604], [5.839525, 9.030761, 9.37398], [9.00681, 2.000601, 8.366599], [7.421243, 0.014955, 7.341267], [7.48924, 3.019645, 6.42762], [8.710636, 0.985242, 5.19449], [0.788636, 9.047829, 14.532093], [2.010031, 7.013427, 15.765223], [2.078028, -0.002508, 16.67887], [0.492461, 8.032471, 17.704202], [8.412946, 6.012623, 0.036377], [2.075346, 9.030761, 1.015001], [0.492461, 7.010914, 2.022382], [0.493628, 0.014955, 3.047714], [2.010031, 8.029957, 3.961361], [9.07364, 7.013427, 13.298964], [1.083643, 5.007804, 12.385317], [1.08481, 8.032471, 11.359985], [9.008325, 6.012623, 10.352604], [7.423925, 4.020448, 9.37398], [1.08481, 7.010914, 8.366599], [9.005643, 5.025268, 7.341267], [9.07364, 8.029957, 6.42762], [0.788636, 5.995555, 5.19449]]}}, {"cell": "Σ5(310) tilt boundary with one K", "site": "in place of one W, 0.4 Å from site 1, with like sites only 2.57 Å apart, 13 neighbours at 2.43–3.39 Å and the next at 3.68", "energy_from_the_grain_eV": -1.874, "k_mesh": [4, 3, 2], "energy_eV": -1114018.879140812, "stress_GPa": [[4.4096, 0.1203, -0.6683], [0.1203, 2.5026, 0.796], [-0.6683, 0.796, -1.0417]], "total_site_moment_bohr_magnetons": 0.0, "start_made_by": "relaxation in the learned potential PET-OMat", "start_angstrom": {"symbols": ["W", "W", "W", "W", "W", "W", "W", "W", "W", "W", "W", "W", "W", "W", "W", "W", "W", "W", "W", "W", "W", "W", "W", "W", "W", "W", "W", "W", "W", "W", "W", "W", "W", "W", "W", "W", "W", "W", "W", "W", "W", "W", "W", "W", "W", "W", "W", "W", "W", "W", "W", "W", "W", "W", "W", "W", "W", "W", "W", "W", "W", "W", "W", "W", "W", "W", "W", "W", "W", "W", "W", "W", "W", "W", "W", "W", "W", "W", "W", "W", "W", "W", "W", "W", "W", "W", "W", "W", "W", "W", "W", "K", "W", "W", "W", "W", "W", "W", "W", "W", "W", "W", "W", "W", "W", "W", "W", "W"], "cell": [[9.5064, 0.0, 0.0], [0.0, 10.020625, 0.0], [0.0, 0.0, 18.675206]], "positions": [[2.39234, 3.8724, 14.548159], [3.646841, 1.944022, 15.793311], [3.744185, 4.906567, 16.741136], [2.106708, 2.982539, 17.735026], [0.516468, 0.984451, 0.050558], [3.684282, 3.987883, 1.050505], [2.096001, 1.977511, 2.042111], [2.093886, 5.010334, 3.062722], [3.612584, 3.006627, 3.973386], [1.094465, 2.014984, 13.27169], [2.644184, 0.058323, 12.348147], [2.645811, 3.063425, 11.354497], [1.064046, 1.035174, 10.335877], [8.981418, 9.058191, 9.357079], [2.655164, 2.026313, 8.365186], [1.065787, 0.032822, 7.33525], [1.141079, 3.036592, 6.437063], [2.375791, 0.990094, 5.203693], [4.010906, 9.175225, 14.476605], [5.272713, 6.990404, 15.827793], [5.280902, -0.030084, 16.705823], [3.700137, 8.000903, 17.738464], [2.101002, 5.986089, 0.048225], [5.260554, 9.001261, 1.024712], [3.678978, 6.985316, 2.048775], [3.674425, -0.002011, 3.060898], [5.194238, 8.021402, 3.967107], [2.674965, 7.134462, 13.134046], [4.213068, 5.051226, 12.412383], [4.230229, 8.070663, 11.341343], [2.648254, 6.038649, 10.34233], [1.066352, 4.048041, 9.384051], [4.23921, 7.031886, 8.371586], [2.653973, 5.042312, 7.348199], [2.72607, 8.042188, 6.432845], [3.960103, 5.999658, 5.209046], [5.550137, 4.053599, 14.545567], [6.792997, 1.989064, 15.77947], [6.858781, 4.977076, 16.707235], [5.278693, 2.997938, 17.72794], [3.680886, 0.979295, 0.057129], [6.852511, 3.997419, 1.03683], [5.267083, 1.975411, 2.03792], [5.262418, 5.009645, 3.074595], [6.781742, 3.008836, 3.968626], [4.287885, 2.024365, 13.299103], [5.818213, 0.034938, 12.384389], [5.813345, 3.059639, 11.371273], [4.239167, 1.033819, 10.347077], [2.653544, 9.063303, 9.352186], [5.8223, 2.027406, 8.369274], [4.238343, 0.034212, 7.338295], [4.311149, 3.038581, 6.437827], [5.545019, 0.992464, 5.202093], [7.134824, 9.063325, 14.531016], [8.319422, 6.999845, 15.782099], [8.448811, -0.022717, 16.687857], [6.861866, 8.008881, 17.731266], [5.267935, 5.983853, 0.069219], [8.441787, 9.004789, 1.023586], [6.848903, 6.991448, 2.036979], [6.844332, 0.000906, 3.070286], [8.362076, 8.020778, 3.965996], [5.847586, 7.052565, 13.320237], [7.393746, 5.049448, 12.417344], [7.389387, 8.059694, 11.357135], [5.816951, 6.038406, 10.368066], [4.235627, 4.048325, 9.386054], [7.404545, 7.028912, 8.370528], [5.823289, 5.043901, 7.353916], [5.89384, 8.041408, 6.432595], [7.127209, 5.997997, 5.207141], [8.728789, 4.061432, 14.544409], [0.464489, 1.968726, 15.769738], [0.478494, 4.925965, 16.772004], [8.444586, 3.000488, 17.724104], [6.854021, 0.966166, 0.055545], [0.512308, 3.988304, 1.053623], [8.433142, 1.97642, 2.03636], [8.432131, 5.009744, 3.073211], [0.441914, 3.005293, 3.973708], [7.463933, 2.038624, 13.300312], [8.970275, 0.031266, 12.348993], [8.975981, 3.060481, 11.357933], [7.399006, 1.035252, 10.345177], [5.827164, 9.060511, 9.363141], [8.988995, 2.025807, 8.365314], [7.404093, 0.032416, 7.341998], [7.478107, 3.035975, 6.435139], [8.71198, 0.988459, 5.20153], [0.776447, 9.281663, 14.456466], [2.005605, 6.811903, 15.501394], [2.107735, -0.040358, 16.706301], [0.504585, 8.00742, 17.735734], [8.436511, 5.987457, 0.067841], [2.097384, 9.000956, 1.031975], [0.511757, 6.986484, 2.048337], [0.508154, -0.001283, 3.05933], [2.023839, 8.01787, 3.971294], [9.034604, 7.083665, 13.292092], [1.06005, 5.036765, 12.419151], [1.050991, 8.070958, 11.323935], [8.983847, 6.038745, 10.36059], [7.402245, 4.047588, 9.385655], [1.066583, 7.02954, 8.366879], [8.989664, 5.042143, 7.35179], [9.061316, 8.039983, 6.43043], [0.789692, 5.995033, 5.208802]]}, "relaxed_by_dft_angstrom": {"symbols": ["W", "W", "W", "W", "W", "W", "W", "W", "W", "W", "W", "W", "W", "W", "W", "W", "W", "W", "W", "W", "W", "W", "W", "W", "W", "W", "W", "W", "W", "W", "W", "W", "W", "W", "W", "W", "W", "W", "W", "W", "W", "W", "W", "W", "W", "W", "W", "W", "W", "W", "W", "W", "W", "W", "W", "W", "W", "W", "W", "W", "W", "W", "W", "W", "W", "W", "W", "W", "W", "W", "W", "W", "W", "W", "W", "W", "W", "W", "W", "W", "W", "W", "W", "W", "W", "W", "W", "W", "W", "W", "W", "K", "W", "W", "W", "W", "W", "W", "W", "W", "W", "W", "W", "W", "W", "W", "W", "W"], "cell": [[9.5064, 0.0, 0.0], [0.0, 10.020625, 0.0], [0.0, 0.0, 18.675206]], "positions": [[2.389963, 3.887849, 14.551], [3.635251, 1.912904, 15.782868], [3.763786, 4.899563, 16.744352], [2.108987, 2.976275, 17.726333], [0.522714, 0.97619, 0.050109], [3.687226, 3.98503, 1.048751], [2.098144, 1.972034, 2.042312], [2.096421, 5.005144, 3.063637], [3.611342, 3.000414, 3.972607], [1.094354, 2.025965, 13.263192], [2.634219, 0.070102, 12.344445], [2.639775, 3.074536, 11.351406], [1.058838, 1.040194, 10.330809], [8.975563, 9.063336, 9.355612], [2.651075, 2.031195, 8.362542], [1.062515, 0.036643, 7.335222], [1.138877, 3.040576, 6.437054], [2.36947, 0.991546, 5.206354], [4.054368, 9.216296, 14.457819], [5.297047, 6.979705, 15.84425], [5.285772, -0.043825, 16.724916], [3.707471, 7.99264, 17.75131], [2.109876, 5.980496, 0.042685], [5.2663, 8.997941, 1.036065], [3.679118, 6.975532, 2.052536], [3.673643, -0.006121, 3.066274], [5.190179, 8.015329, 3.970728], [2.634577, 7.132675, 13.136876], [4.19884, 5.064792, 12.439404], [4.220653, 8.078432, 11.347154], [2.639977, 6.044978, 10.348896], [1.060751, 4.053478, 9.383421], [4.236109, 7.038351, 8.374286], [2.646215, 5.047688, 7.349715], [2.729975, 8.042954, 6.434483], [3.953266, 5.99859, 5.205834], [5.549442, 4.027466, 14.547928], [6.792428, 1.966425, 15.778681], [6.876148, 4.972004, 16.697607], [5.279427, 2.987243, 17.723635], [3.683649, 0.972734, 0.061114], [6.858981, 3.992909, 1.032409], [5.270282, 1.971588, 2.037846], [5.266482, 5.002735, 3.078831], [6.787099, 3.004104, 3.960226], [4.270478, 2.032389, 13.285733], [5.814089, 0.046512, 12.385329], [5.808664, 3.069687, 11.372637], [4.23183, 1.04188, 10.343217], [2.646298, 9.068337, 9.356334], [5.818351, 2.033061, 8.367554], [4.236499, 0.039054, 7.338483], [4.307491, 3.044442, 6.439662], [5.537208, 1.003962, 5.202797], [7.146342, 9.07334, 14.51895], [8.338929, 6.996277, 15.786113], [8.453369, -0.033, 16.69679], [6.870365, 8.001831, 17.733938], [5.27979, 5.977501, 0.075935], [8.444807, 9.002944, 1.031022], [6.852006, 6.983416, 2.038775], [6.846519, -0.005355, 3.081398], [8.365737, 8.01358, 3.965483], [5.842237, 7.064104, 13.324884], [7.382681, 5.054683, 12.417593], [7.379824, 8.065201, 11.353164], [5.808343, 6.042736, 10.370527], [4.229753, 4.05849, 9.389528], [7.400687, 7.034965, 8.36805], [5.815152, 5.049957, 7.354716], [5.897076, 8.046342, 6.430254], [7.118799, 5.993638, 5.20508], [8.736298, 4.057609, 14.542642], [0.467812, 1.956338, 15.771146], [0.50261, 4.92404, 16.761015], [8.448617, 2.991685, 17.716824], [6.861709, 0.958183, 0.062694], [0.522203, 3.986976, 1.049857], [8.436358, 1.972834, 2.036625], [8.43373, 5.003749, 3.07419], [0.445834, 3.000192, 3.971415], [7.458125, 2.04247, 13.298546], [8.962748, 0.045433, 12.34131], [8.972303, 3.068704, 11.355898], [7.391697, 1.041078, 10.343239], [5.819126, 9.065293, 9.366803], [8.984194, 2.031837, 8.362278], [7.401159, 0.038371, 7.344191], [7.474963, 3.039362, 6.433286], [8.705777, 0.989265, 5.20118], [0.793081, 9.277826, 14.431545], [2.065585, 6.807654, 15.481483], [2.112092, -0.058601, 16.71722], [0.514273, 7.994946, 17.740761], [8.443884, 5.979832, 0.068252], [2.100663, 8.99338, 1.038633], [0.517717, 6.978952, 2.049647], [0.508451, -0.004629, 3.062283], [2.022854, 8.01385, 3.978108], [9.004239, 7.099843, 13.281316], [1.03891, 5.041553, 12.418315], [1.044441, 8.078595, 11.323546], [8.973919, 6.043955, 10.359891], [7.396488, 4.05528, 9.386274], [1.062763, 7.032527, 8.367849], [8.982301, 5.04909, 7.350025], [9.064705, 8.044554, 6.425259], [0.782337, 5.993841, 5.206984]]}}, {"cell": "Σ5(310) tilt boundary with one K", "site": "in place of one W, 0.2 Å from site 2, 14 neighbours at 2.71–3.44 Å and the next at 4.08", "energy_from_the_grain_eV": -1.841, "k_mesh": [4, 3, 2], "energy_eV": -1114018.8437055808, "stress_GPa": [[4.2019, 0.0, -0.2353], [0.0, 2.2484, 0.0], [-0.2353, 0.0, -1.1161]], "total_site_moment_bohr_magnetons": 0.0, "start_made_by": "relaxation in the learned potential PET-OMat", "start_angstrom": {"symbols": ["W", "W", "W", "W", "W", "W", "W", "W", "W", "W", "W", "W", "W", "W", "W", "W", "W", "W", "W", "W", "W", "W", "W", "W", "W", "W", "W", "W", "W", "W", "W", "W", "W", "W", "W", "W", "W", "W", "W", "W", "W", "W", "W", "W", "W", "W", "W", "W", "W", "W", "W", "W", "W", "W", "W", "W", "W", "W", "W", "W", "W", "W", "W", "W", "W", "W", "W", "W", "W", "W", "W", "K", "W", "W", "W", "W", "W", "W", "W", "W", "W", "W", "W", "W", "W", "W", "W", "W", "W", "W", "W", "W", "W", "W", "W", "W", "W", "W", "W", "W", "W", "W", "W", "W", "W", "W", "W", "W"], "cell": [[9.5064, 0.0, 0.0], [0.0, 10.020625, 0.0], [0.0, 0.0, 18.675206]], "positions": [[2.374177, 4.044163, 14.537868], [3.589325, 2.007192, 15.76734], [3.657936, 5.010674, 16.677333], [2.072382, 3.025261, 17.696919], [0.489691, 1.010117, 0.036354], [3.650507, 4.023785, 1.014758], [2.069782, 2.017461, 2.024587], [2.062384, 5.035538, 3.047177], [3.586634, 3.024385, 3.96956], [1.159028, 2.007192, 13.308398], [2.672328, 0.001934, 12.395894], [2.675971, 3.025261, 11.378818], [1.095912, 1.009122, 10.367], [9.017286, 9.036281, 9.398087], [2.678571, 2.017461, 8.375943], [1.089056, 0.021825, 7.35419], [1.16172, 3.024385, 6.430972], [2.374177, 0.992223, 5.200265], [3.957216, 9.055227, 14.536568], [5.171094, 7.018312, 15.764231], [5.243279, 0.002226, 16.676738], [3.655213, 8.03986, 17.698243], [2.068278, 6.017646, 0.033643], [5.237466, 9.036281, 1.002444], [3.655085, 7.020781, 2.009194], [3.659298, 0.021825, 3.04634], [5.139479, 8.054197, 3.962233], [2.742557, 7.018078, 13.308925], [4.255208, 5.010412, 12.398516], [4.25999, 8.039339, 11.375592], [2.680075, 6.017646, 10.366888], [1.097846, 4.023785, 9.385773], [4.254119, 7.021283, 8.390593], [2.68597, 5.035538, 7.353353], [2.727309, 8.045396, 6.441548], [3.904462, 6.042141, 5.180072], [5.541155, 4.038512, 14.53635], [6.759623, 2.005086, 15.766517], [6.828769, 5.012059, 16.669577], [5.239081, 3.025178, 17.70088], [3.652441, 1.009122, 0.033531], [6.817313, 4.01692, 0.990408], [5.239696, 1.987441, 2.013402], [5.185314, 5.007851, 2.970604], [6.743867, 2.953822, 3.938256], [4.324367, 2.006243, 13.306425], [5.839516, 0.002554, 12.398395], [5.845118, 3.024968, 11.374279], [4.258661, 1.010117, 10.364176], [2.676568, 9.037396, 9.387633], [5.845396, 1.984837, 8.384664], [4.253549, 0.024291, 7.350665], [4.3556, 3.04213, 6.427332], [5.532803, 0.970749, 5.193613], [7.127377, 9.055887, 14.537868], [8.343438, 7.01907, 15.762492], [8.415238, 0.002554, 16.677341], [6.825265, 8.037486, 17.697827], [5.236051, 6.020415, 0.012063], [8.410423, 9.03398, 1.001243], [6.820629, 7.022094, 1.99637], [6.830824, 0.001338, 3.040945], [8.41715, 8.074909, 3.919239], [5.911315, 7.01907, 13.313246], [7.425984, 5.012059, 12.40616], [7.429488, 8.037486, 11.377909], [5.847975, 6.022544, 10.394394], [4.268847, 4.025661, 9.386165], [7.434124, 7.022094, 8.404161], [5.840357, 5.014229, 7.480352], [5.837603, 8.074909, 6.481293], [7.127377, 5.79682, 5.200265], [8.713599, 4.038512, 14.539387], [0.423987, 2.006243, 15.769312], [0.493146, 5.010412, 16.67722], [8.409635, 3.024968, 17.701458], [6.825021, 1.001451, 0.02861], [0.479506, 4.025661, 1.014366], [8.409357, 1.984837, 2.015867], [8.414397, 5.014229, 2.920179], [0.392753, 3.04213, 3.973199], [7.495131, 2.005086, 13.30922], [9.011474, 0.002226, 12.398999], [9.015672, 3.025178, 11.374856], [7.429732, 1.001451, 10.371921], [5.84433, 9.03398, 9.399287], [9.015057, 1.987441, 8.387128], [7.42393, 0.001338, 7.359585], [7.510887, 2.953822, 6.462275], [8.721951, 0.970749, 5.206917], [0.791138, 9.055227, 14.539169], [2.005797, 7.018078, 15.766813], [2.076026, 0.001934, 16.679843], [0.488363, 8.039339, 17.700144], [8.406778, 6.022544, 0.006137], [2.071785, 9.037396, 1.012898], [0.494234, 7.021283, 2.009938], [0.494804, 0.024291, 3.049866], [2.021044, 8.045396, 3.958984], [9.08366, 7.018312, 13.311507], [1.090418, 5.010674, 12.398403], [1.093139, 8.03986, 11.377494], [9.018702, 6.020415, 10.388467], [7.43744, 4.01692, 9.410123], [1.093267, 7.020781, 8.391337], [9.069439, 5.007851, 7.429927], [9.115275, 8.054197, 6.438298], [0.843891, 6.042141, 5.220459]]}, "relaxed_by_dft_angstrom": {"symbols": ["W", "W", "W", "W", "W", "W", "W", "W", "W", "W", "W", "W", "W", "W", "W", "W", "W", "W", "W", "W", "W", "W", "W", "W", "W", "W", "W", "W", "W", "W", "W", "W", "W", "W", "W", "W", "W", "W", "W", "W", "W", "W", "W", "W", "W", "W", "W", "W", "W", "W", "W", "W", "W", "W", "W", "W", "W", "W", "W", "W", "W", "W", "W", "W", "W", "W", "W", "W", "W", "W", "W", "K", "W", "W", "W", "W", "W", "W", "W", "W", "W", "W", "W", "W", "W", "W", "W", "W", "W", "W", "W", "W", "W", "W", "W", "W", "W", "W", "W", "W", "W", "W", "W", "W", "W", "W", "W", "W"], "cell": [[9.5064, 0.0, 0.0], [0.0, 10.020625, 0.0], [0.0, 0.0, 18.675206]], "positions": [[2.374177, 4.053442, 14.537868], [3.576399, 2.008672, 15.763933], [3.651322, 5.008552, 16.684195], [2.061783, 3.023201, 17.696361], [0.480694, 1.009814, 0.038165], [3.641261, 4.023495, 1.018386], [2.058488, 2.01345, 2.02843], [2.055168, 5.040069, 3.051208], [3.584717, 3.024044, 3.970356], [1.171955, 2.008672, 13.311804], [2.681652, 4.6e-05, 12.394571], [2.68657, 3.023201, 11.379376], [1.106159, 1.00902, 10.365135], [9.027124, 9.034528, 9.398218], [2.689865, 2.01345, 8.372101], [1.099083, 0.020327, 7.354551], [1.163636, 3.024044, 6.430175], [2.374177, 0.990271, 5.200265], [3.956775, 9.049179, 14.535639], [5.161558, 7.015338, 15.762428], [5.233351, 0.001373, 16.676539], [3.645013, 8.038865, 17.697738], [2.056494, 6.019139, 0.035014], [5.22763, 9.034528, 1.002313], [3.639434, 7.01946, 2.008333], [3.64927, 0.020327, 3.04598], [5.131744, 8.052799, 3.970343], [2.749738, 7.015566, 13.308742], [4.261894, 5.008819, 12.394125], [4.269477, 8.038838, 11.375333], [2.691859, 6.019139, 10.365517], [1.107092, 4.023495, 9.382145], [4.274407, 7.020739, 8.382499], [2.693185, 5.040069, 7.349323], [2.743283, 8.047302, 6.437863], [3.887018, 6.023812, 5.181792], [5.541693, 4.040129, 14.533031], [6.747956, 2.00517, 15.764276], [6.822505, 5.011321, 16.670886], [5.230069, 3.023255, 17.699485], [3.642195, 1.00902, 0.035395], [6.810925, 4.015252, 0.992284], [5.22905, 1.985038, 2.012417], [5.189506, 5.01252, 2.977849], [6.742239, 2.952745, 3.93435], [4.334058, 2.006434, 13.307006], [5.847264, 0.001558, 12.398507], [5.855447, 3.025329, 11.375621], [4.267659, 1.009814, 10.362366], [2.687936, 9.033045, 9.385696], [5.853704, 1.987178, 8.386009], [4.266962, 0.02125, 7.348659], [4.365675, 3.054425, 6.421478], [5.526819, 0.974938, 5.194036], [7.127377, 9.050245, 14.537868], [8.333219, 7.020229, 15.762269], [8.407489, 0.001558, 16.67723], [6.814703, 8.038641, 17.695713], [5.227708, 6.021546, 0.015777], [8.399172, 9.033761, 1.001101], [6.800968, 7.023221, 2.003855], [6.820017, 0.00754, 3.043954], [8.393109, 8.09064, 3.925487], [5.921534, 7.020229, 13.313468], [7.432248, 5.011321, 12.404851], [7.440051, 8.038641, 11.380024], [5.862558, 6.025768, 10.389371], [4.277559, 4.026909, 9.380857], [7.453785, 7.023221, 8.396676], [5.863909, 5.017176, 7.473377], [5.861644, 8.09064, 6.475043], [7.127377, 5.791212, 5.200265], [8.71306, 4.040129, 14.542706], [0.414295, 2.006434, 15.768731], [0.48646, 5.008819, 16.681612], [8.399307, 3.025329, 17.700116], [6.814357, 1.002187, 0.028302], [0.470795, 4.026909, 1.019674], [8.401049, 1.987178, 2.014522], [8.390845, 5.017176, 2.927154], [0.382678, 3.054425, 3.979052], [7.506797, 2.00517, 13.311461], [9.021403, 0.001373, 12.399198], [9.024684, 3.023255, 11.376252], [7.440396, 1.002187, 10.372228], [5.855581, 9.033761, 9.39943], [9.025703, 1.985038, 8.388114], [7.434736, 0.00754, 7.356577], [7.512514, 2.952745, 6.46618], [8.727934, 0.974938, 5.206495], [0.791579, 9.049179, 14.540097], [1.998615, 7.015566, 15.766995], [2.066701, 4.6e-05, 16.681166], [0.478876, 8.038838, 17.700404], [8.392196, 6.025768, 0.011159], [2.060418, 9.033045, 1.014835], [0.473946, 7.020739, 2.018032], [0.481391, 0.02125, 3.051872], [2.005071, 8.047302, 3.962667], [9.093195, 7.015338, 13.313309], [1.097032, 5.008552, 12.391542], [1.10334, 8.038865, 11.377999], [9.027045, 6.021546, 10.384753], [7.443829, 4.015252, 9.408246], [1.10892, 7.01946, 8.392198], [9.065247, 5.01252, 7.422681], [9.123009, 8.052799, 6.430188], [0.861335, 6.023812, 5.218739]]}}, {"cell": "clean Σ5(210) tilt boundary", "k_mesh": [4, 5, 2], "energy_eV": -873348.3189772194, "stress_GPa": [[3.3706, -0.0, -0.0], [-0.0, 5.5311, -0.2072], [-0.0, -0.2072, -0.4242]], "total_site_moment_bohr_magnetons": 0.0, "start_made_by": "relaxation in the learned potential PET-OMat", "start_angstrom": {"symbols": ["W", "W", "W", "W", "W", "W", "W", "W", "W", "W", "W", "W", "W", "W", "W", "W", "W", "W", "W", "W", "W", "W", "W", "W", "W", "W", "W", "W", "W", "W", "W", "W", "W", "W", "W", "W", "W", "W", "W", "W", "W", "W", "W", "W", "W", "W", "W", "W", "W", "W", "W", "W", "W", "W", "W", "W", "W", "W", "W", "W", "W", "W", "W", "W", "W", "W", "W", "W", "W", "W", "W", "W", "W", "W", "W", "W", "W", "W", "W", "W", "W", "W", "W", "W"], "cell": [[9.5064, 0.0, 0.0], [0.0, 7.085652, -0.0], [0.0, 3.306638, 20.520443]], "positions": [[3.970209, 3.600212, 15.519647], [0.779628, 8.123897, 16.835357], [2.358479, 5.814654, 17.08991], [0.761426, 3.705088, 18.057112], [2.355851, 8.637612, 18.879548], [0.770476, 6.485884, 19.421484], [2.352271, 4.395196, 20.117152], [0.767871, 5.997324, 0.43363], [2.354876, 3.906635, 1.129298], [0.771451, 1.754907, 1.671234], [2.345826, 6.687431, 2.49367], [0.774079, 4.577866, 3.460872], [2.364028, 2.268622, 3.715425], [8.723409, 6.792307, 5.031135], [2.373225, 8.440734, 14.781387], [0.788469, 6.260238, 14.281491], [2.377151, 4.167662, 13.43645], [0.790632, 9.103131, 12.713477], [2.374877, 6.957608, 12.073892], [0.790309, 4.85036, 11.343354], [2.374733, 2.725587, 10.60598], [0.790333, 7.666932, 9.944802], [2.374709, 5.542159, 9.207428], [0.790477, 3.434911, 8.47689], [2.375032, 1.289388, 7.837305], [0.792751, 6.224857, 7.114332], [2.372869, 4.132281, 6.269291], [0.788825, 1.951785, 5.769395], [7.139009, 3.600212, 15.519647], [3.948428, 8.123897, 16.835357], [5.527279, 5.814654, 17.08991], [3.930226, 3.705088, 18.057112], [5.524651, 8.637612, 18.879548], [3.939276, 6.485884, 19.421484], [5.521071, 4.395196, 20.117152], [3.936671, 5.997324, 0.43363], [5.523676, 3.906635, 1.129298], [3.940251, 1.754907, 1.671234], [5.514626, 6.687431, 2.49367], [3.942879, 4.577866, 3.460872], [5.532828, 2.268622, 3.715425], [2.385809, 6.792307, 5.031135], [5.542025, 8.440734, 14.781387], [3.957269, 6.260238, 14.281491], [5.545951, 4.167662, 13.43645], [3.959432, 9.103131, 12.713477], [5.543677, 6.957608, 12.073892], [3.959109, 4.85036, 11.343354], [5.543533, 2.725587, 10.60598], [3.959133, 7.666932, 9.944802], [5.543509, 5.542159, 9.207428], [3.959277, 3.434911, 8.47689], [5.543832, 1.289388, 7.837305], [3.961551, 6.224857, 7.114332], [5.541669, 4.132281, 6.269291], [3.957625, 1.951785, 5.769395], [0.801409, 3.600212, 15.519647], [7.117228, 8.123897, 16.835357], [8.696079, 5.814654, 17.08991], [7.099026, 3.705088, 18.057112], [8.693451, 8.637612, 18.879548], [7.108076, 6.485884, 19.421484], [8.689871, 4.395196, 20.117152], [7.105471, 5.997324, 0.43363], [8.692476, 3.906635, 1.129298], [7.109051, 1.754907, 1.671234], [8.683426, 6.687431, 2.49367], [7.111679, 4.577866, 3.460872], [8.701628, 2.268622, 3.715425], [5.554609, 6.792307, 5.031135], [8.710825, 8.440734, 14.781387], [7.126069, 6.260238, 14.281491], [8.714751, 4.167662, 13.43645], [7.128232, 9.103131, 12.713477], [8.712477, 6.957608, 12.073892], [7.127909, 4.85036, 11.343354], [8.712333, 2.725587, 10.60598], [7.127933, 7.666932, 9.944802], [8.712309, 5.542159, 9.207428], [7.128077, 3.434911, 8.47689], [8.712632, 1.289388, 7.837305], [7.130351, 6.224857, 7.114332], [8.710469, 4.132281, 6.269291], [7.126425, 1.951785, 5.769395]]}, "relaxed_by_dft_angstrom": {"symbols": ["W", "W", "W", "W", "W", "W", "W", "W", "W", "W", "W", "W", "W", "W", "W", "W", "W", "W", "W", "W", "W", "W", "W", "W", "W", "W", "W", "W", "W", "W", "W", "W", "W", "W", "W", "W", "W", "W", "W", "W", "W", "W", "W", "W", "W", "W", "W", "W", "W", "W", "W", "W", "W", "W", "W", "W", "W", "W", "W", "W", "W", "W", "W", "W", "W", "W", "W", "W", "W", "W", "W", "W", "W", "W", "W", "W", "W", "W", "W", "W", "W", "W", "W", "W"], "cell": [[9.5064, 0.0, 0.0], [0.0, 7.085652, 0.0], [0.0, 3.306638, 20.520443]], "positions": [[3.996915, 3.588903, 15.539296], [0.775267, 8.171619, 16.817255], [2.34788, 5.810677, 17.122332], [0.736823, 3.701571, 18.064305], [2.341086, 8.6205, 18.886133], [0.757346, 6.487982, 19.422564], [2.335511, 4.38627, 20.125752], [0.751111, 6.006249, 0.42503], [2.341746, 3.904537, 1.128218], [0.756686, 1.772019, 1.664649], [2.321223, 6.690948, 2.486477], [0.76348, 4.581842, 3.42845], [2.359667, 2.2209, 3.733527], [8.750115, 6.803617, 5.011486], [2.380183, 8.383916, 14.762069], [0.794782, 6.221426, 14.262288], [2.389247, 4.145923, 13.441897], [0.799712, 9.100869, 12.711982], [2.382005, 6.95183, 12.055969], [0.797826, 4.84338, 11.342468], [2.383155, 2.723658, 10.603787], [0.798755, 7.668861, 9.946995], [2.382226, 5.549139, 9.208314], [0.797605, 3.440689, 8.494813], [2.384112, 1.29165, 7.8388], [0.804847, 6.246596, 7.108885], [2.379182, 4.171093, 6.288494], [0.795783, 2.008603, 5.788713], [7.165715, 3.588903, 15.539296], [3.944067, 8.171619, 16.817255], [5.51668, 5.810677, 17.122332], [3.905623, 3.701571, 18.064305], [5.509886, 8.6205, 18.886133], [3.926146, 6.487982, 19.422564], [5.504311, 4.38627, 20.125752], [3.919911, 6.006249, 0.42503], [5.510546, 3.904537, 1.128218], [3.925486, 1.772019, 1.664649], [5.490023, 6.690948, 2.486477], [3.93228, 4.581842, 3.42845], [5.528467, 2.2209, 3.733527], [2.412515, 6.803617, 5.011486], [5.548983, 8.383916, 14.762069], [3.963582, 6.221426, 14.262288], [5.558047, 4.145923, 13.441897], [3.968512, 9.100869, 12.711982], [5.550805, 6.95183, 12.055969], [3.966626, 4.84338, 11.342468], [5.551955, 2.723658, 10.603787], [3.967555, 7.668861, 9.946995], [5.551026, 5.549139, 9.208314], [3.966405, 3.440689, 8.494813], [5.552912, 1.29165, 7.8388], [3.973647, 6.246596, 7.108885], [5.547982, 4.171093, 6.288494], [3.964583, 2.008603, 5.788713], [0.828115, 3.588903, 15.539296], [7.112867, 8.171619, 16.817255], [8.68548, 5.810677, 17.122332], [7.074423, 3.701571, 18.064305], [8.678686, 8.6205, 18.886133], [7.094946, 6.487982, 19.422564], [8.673111, 4.38627, 20.125752], [7.088711, 6.006249, 0.42503], [8.679346, 3.904537, 1.128218], [7.094286, 1.772019, 1.664649], [8.658823, 6.690948, 2.486477], [7.10108, 4.581842, 3.42845], [8.697267, 2.2209, 3.733527], [5.581315, 6.803617, 5.011486], [8.717783, 8.383916, 14.762069], [7.132382, 6.221426, 14.262288], [8.726847, 4.145923, 13.441897], [7.137312, 9.100869, 12.711982], [8.719605, 6.95183, 12.055969], [7.135426, 4.84338, 11.342468], [8.720755, 2.723658, 10.603787], [7.136355, 7.668861, 9.946995], [8.719826, 5.549139, 9.208314], [7.135205, 3.440689, 8.494813], [8.721712, 1.29165, 7.8388], [7.142447, 6.246596, 7.108885], [8.716782, 4.171093, 6.288494], [7.133383, 2.008603, 5.788713]]}}, {"cell": "Σ5(210) tilt boundary with one K", "site": "in place of one W, 0.3 Å from site 1, 1 neighbour at 2.50 Å and the next at 2.97", "energy_from_the_grain_eV": -3.403, "k_mesh": [4, 5, 2], "energy_eV": -864488.9855544126, "stress_GPa": [[2.1072, 0.0125, -0.2606], [0.0125, 3.1611, -0.9719], [-0.2606, -0.9719, -3.1564]], "total_site_moment_bohr_magnetons": 0.0, "start_made_by": "relaxation in the learned potential PET-OMat", "start_angstrom": {"symbols": ["W", "W", "W", "W", "W", "W", "W", "W", "W", "W", "W", "W", "W", "W", "W", "W", "W", "W", "W", "W", "W", "W", "W", "W", "W", "W", "W", "W", "K", "W", "W", "W", "W", "W", "W", "W", "W", "W", "W", "W", "W", "W", "W", "W", "W", "W", "W", "W", "W", "W", "W", "W", "W", "W", "W", "W", "W", "W", "W", "W", "W", "W", "W", "W", "W", "W", "W", "W", "W", "W", "W", "W", "W", "W", "W", "W", "W", "W", "W", "W", "W", "W", "W", "W"], "cell": [[9.5064, 0.0, 0.0], [0.0, 7.085652, 0.0], [0.0, 3.306638, 20.520443]], "positions": [[3.784383, 3.58441, 15.51256], [0.760701, 8.23811, 16.812641], [2.358793, 5.843089, 17.14399], [0.735466, 3.766685, 18.074998], [2.354618, 8.694701, 18.884388], [0.777509, 6.568881, 19.456974], [2.352607, 4.457093, 20.145984], [0.769334, 6.074857, 0.433622], [2.356251, 3.978218, 1.155733], [0.782776, 1.841867, 1.698208], [2.344733, 6.757163, 2.48818], [0.777311, 4.65224, 3.462096], [2.365047, 2.28116, 3.750824], [8.728316, 6.823184, 5.014694], [2.376404, 8.286143, 14.735335], [0.768863, 6.156305, 14.269092], [2.381548, 4.07606, 13.348344], [0.795169, 9.034634, 12.685421], [2.376569, 6.887321, 12.034358], [0.784206, 4.787572, 11.318151], [2.377865, 2.661371, 10.575674], [0.796114, 7.611501, 9.91821], [2.376956, 5.500616, 9.178344], [0.793317, 3.396047, 8.482706], [2.378526, 1.246978, 7.824824], [0.79809, 6.201208, 7.079638], [2.375751, 4.143438, 6.29033], [0.793094, 1.98138, 5.788134], [7.149385, 3.608835, 15.800531], [3.969392, 8.23811, 16.812641], [5.467626, 5.903039, 17.299391], [3.953999, 3.766685, 18.074998], [5.534555, 8.687393, 18.893459], [3.934993, 6.568881, 19.456974], [5.517867, 4.454197, 20.188961], [3.935879, 6.074857, 0.433622], [5.518489, 3.976242, 1.170177], [3.92646, 1.841867, 1.698208], [5.501947, 6.758583, 2.496661], [3.940274, 4.65224, 3.462096], [5.525254, 2.282385, 3.75579], [2.396185, 6.823906, 5.008221], [5.524871, 8.286184, 14.714168], [3.982638, 6.156305, 14.269092], [5.532438, 4.08774, 13.385782], [3.961882, 9.034634, 12.685421], [5.546178, 6.898109, 12.005074], [3.969706, 4.787572, 11.318151], [5.546298, 2.665013, 10.574247], [3.959616, 7.611501, 9.91821], [5.546788, 5.499227, 9.183086], [3.959821, 3.396047, 8.482706], [5.546171, 1.248139, 7.82228], [3.965006, 6.201208, 7.079638], [5.543782, 4.144614, 6.290792], [3.959713, 1.98138, 5.788134], [1.007987, 3.58441, 15.51256], [7.118247, 7.937381, 16.810951], [8.756359, 5.903039, 17.299391], [7.097933, 3.786292, 18.311006], [8.68108, 8.687393, 18.893459], [7.109451, 6.583111, 19.532832], [8.693746, 4.454197, 20.188961], [7.105807, 6.069001, 0.473574], [8.700413, 3.976242, 1.170177], [7.107818, 1.837474, 1.723652], [8.693919, 6.758583, 2.496661], [7.111993, 4.643606, 3.488014], [8.71124, 2.282385, 3.75579], [5.570454, 6.823184, 5.014694], [8.734336, 8.286184, 14.714168], [7.128951, 6.192406, 14.094102], [8.737057, 4.08774, 13.385782], [7.131726, 9.059599, 12.685551], [8.71336, 6.898109, 12.005074], [7.130156, 4.778184, 11.294216], [8.715831, 2.665013, 10.574247], [7.131065, 7.619753, 9.919524], [8.713523, 5.499227, 9.183086], [7.129769, 3.392157, 8.475378], [8.71728, 1.248139, 7.82228], [7.134748, 6.203247, 7.084597], [8.71412, 4.144614, 6.290792], [7.129604, 1.983683, 5.782206]]}, "relaxed_by_dft_angstrom": {"symbols": ["W", "W", "W", "W", "W", "W", "W", "W", "W", "W", "W", "W", "W", "W", "W", "W", "W", "W", "W", "W", "W", "W", "W", "W", "W", "W", "W", "W", "K", "W", "W", "W", "W", "W", "W", "W", "W", "W", "W", "W", "W", "W", "W", "W", "W", "W", "W", "W", "W", "W", "W", "W", "W", "W", "W", "W", "W", "W", "W", "W", "W", "W", "W", "W", "W", "W", "W", "W", "W", "W", "W", "W", "W", "W", "W", "W", "W", "W", "W", "W", "W", "W", "W", "W"], "cell": [[9.5064, 0.0, 0.0], [0.0, 7.085652, 0.0], [0.0, 3.306638, 20.520443]], "positions": [[3.784741, 3.555561, 15.496731], [0.748207, 8.190572, 16.812188], [2.355165, 5.829124, 17.144779], [0.738166, 3.756481, 18.078294], [2.3505, 8.701515, 18.876456], [0.769687, 6.564716, 19.457287], [2.345724, 4.454721, 20.150828], [0.760178, 6.067093, 0.431038], [2.34761, 3.975791, 1.148705], [0.774014, 1.831552, 1.694144], [2.321082, 6.744171, 2.503683], [0.771521, 4.634116, 3.44688], [2.365236, 2.271473, 3.744223], [8.777929, 6.830289, 5.014177], [2.37365, 8.30479, 14.737803], [0.772779, 6.156382, 14.272395], [2.378464, 4.08715, 13.340302], [0.800763, 9.042495, 12.686471], [2.379774, 6.908637, 12.033008], [0.787089, 4.800614, 11.325719], [2.382134, 2.672041, 10.57493], [0.801277, 7.624685, 9.919117], [2.382844, 5.515588, 9.180696], [0.799132, 3.412128, 8.483566], [2.387403, 1.260606, 7.830598], [0.811718, 6.215209, 7.09276], [2.384197, 4.149447, 6.290902], [0.803921, 1.991459, 5.794795], [7.137473, 3.572528, 15.830956], [3.975732, 8.198057, 16.810323], [5.448455, 5.897068, 17.279301], [3.954179, 3.756909, 18.067231], [5.538342, 8.693374, 18.883927], [3.929443, 6.565042, 19.45262], [5.508933, 4.460086, 20.183982], [3.923861, 6.068434, 0.428259], [5.509493, 3.971465, 1.165543], [3.917782, 1.833176, 1.691912], [5.480113, 6.747033, 2.500117], [3.935651, 4.635435, 3.446587], [5.522557, 2.264411, 3.75296], [2.417339, 6.822523, 5.02188], [5.524939, 8.308223, 14.721517], [3.977212, 6.158919, 14.268948], [5.538157, 4.094717, 13.379136], [3.956367, 9.042623, 12.684737], [5.55179, 6.911949, 12.011953], [3.974927, 4.800451, 11.325031], [5.55299, 2.675844, 10.575668], [3.965206, 7.624418, 9.917685], [5.554519, 5.513257, 9.184385], [3.968702, 3.411961, 8.482557], [5.554937, 1.26232, 7.8236], [3.977922, 6.214574, 7.088838], [5.552224, 4.15252, 6.286099], [3.967479, 1.988641, 5.794328], [0.992046, 3.555524, 15.509885], [7.112089, 7.838515, 16.803467], [8.766638, 5.899629, 17.286041], [7.101458, 3.767354, 18.323614], [8.669054, 8.692061, 18.882536], [7.102809, 6.573355, 19.53511], [8.689711, 4.458157, 20.186487], [7.095298, 6.068245, 0.476409], [8.691863, 3.970228, 1.165984], [7.098538, 1.830693, 1.724047], [8.661631, 6.743262, 2.504681], [7.107022, 4.631165, 3.492485], [8.712387, 2.264079, 3.752654], [5.581435, 6.831129, 5.01242], [8.726792, 8.307003, 14.722484], [7.13021, 6.204929, 14.104453], [8.728383, 4.093583, 13.382333], [7.13196, 9.069116, 12.696377], [8.714385, 6.911473, 12.012814], [7.134641, 4.794085, 11.291177], [8.718028, 2.675918, 10.576674], [7.136463, 7.631602, 9.916736], [8.717603, 5.513488, 9.184854], [7.137119, 3.406395, 8.471749], [8.726695, 1.262871, 7.823918], [7.147818, 6.217331, 7.082074], [8.7225, 4.153644, 6.285498], [7.139299, 1.992283, 5.785173]]}}, {"cell": "Σ5(210) tilt boundary with one K", "site": "in place of one W, 0.3 Å from site 4, 1 neighbour at 2.50 Å and the next at 2.96", "energy_from_the_grain_eV": -3.257, "k_mesh": [4, 5, 2], "energy_eV": -864488.8422926496, "stress_GPa": [[2.0563, -0.0236, -0.3476], [-0.0236, 2.7556, 1.435], [-0.3476, 1.435, -3.1173]], "total_site_moment_bohr_magnetons": 0.0, "start_made_by": "relaxation in the learned potential PET-OMat", "start_angstrom": {"symbols": ["W", "W", "W", "K", "W", "W", "W", "W", "W", "W", "W", "W", "W", "W", "W", "W", "W", "W", "W", "W", "W", "W", "W", "W", "W", "W", "W", "W", "W", "W", "W", "W", "W", "W", "W", "W", "W", "W", "W", "W", "W", "W", "W", "W", "W", "W", "W", "W", "W", "W", "W", "W", "W", "W", "W", "W", "W", "W", "W", "W", "W", "W", "W", "W", "W", "W", "W", "W", "W", "W", "W", "W", "W", "W", "W", "W", "W", "W", "W", "W", "W", "W", "W", "W"], "cell": [[9.5064, 0.0, 0.0], [0.0, 7.085652, 0.0], [0.0, 3.306638, 20.520443]], "positions": [[3.976287, 3.610306, 15.586876], [0.780647, 7.779142, 16.867224], [2.475576, 5.739218, 16.400489], [0.760333, 3.672995, 17.862124], [2.378104, 8.48079, 18.958496], [0.771851, 6.417728, 19.574173], [2.360869, 4.285175, 20.223969], [0.768207, 5.918008, 0.47787], [2.358234, 3.823496, 1.202348], [0.770218, 1.678602, 1.741336], [2.350605, 6.617875, 2.538223], [0.774393, 4.532412, 3.477344], [2.36672, 2.173498, 3.774624], [8.736162, 6.805103, 5.044023], [2.362443, 8.477293, 14.791467], [0.791351, 6.348062, 14.152916], [2.388371, 4.246436, 13.447532], [0.794126, 9.190469, 12.702614], [2.381532, 7.053844, 12.036905], [0.792556, 4.930026, 11.33079], [2.37982, 2.810497, 10.612488], [0.793465, 7.75163, 9.942181], [2.378653, 5.618826, 9.217224], [0.792169, 3.507107, 8.50107], [2.378932, 1.35061, 7.8586], [0.797148, 6.297607, 7.133116], [2.376766, 4.208448, 6.295006], [0.792004, 2.041142, 5.824082], [7.153682, 3.610306, 15.586876], [3.9353, 8.130154, 16.83799], [5.527593, 5.719965, 17.242443], [4.01681, 3.593635, 18.165685], [5.523418, 8.498872, 18.928099], [3.917855, 6.38308, 19.438113], [5.521407, 4.291154, 20.205984], [3.941842, 5.902887, 0.474144], [5.525051, 3.817748, 1.162696], [3.934584, 1.693484, 1.704116], [5.513533, 6.622356, 2.522155], [3.944702, 4.5261, 3.48251], [5.533847, 2.183361, 3.774823], [2.393807, 6.805103, 5.044023], [5.545204, 8.480064, 14.784451], [3.973024, 6.333386, 14.21585], [5.550348, 4.246094, 13.460504], [3.960932, 9.196618, 12.722463], [5.545369, 7.056193, 12.036163], [3.96891, 4.930512, 11.337831], [5.546665, 2.810524, 10.613161], [3.96469, 7.75263, 9.9493], [5.545756, 5.616583, 9.219301], [3.96122, 3.506395, 8.500733], [5.547326, 1.34977, 7.858147], [3.966657, 6.298922, 7.12977], [5.544551, 4.210618, 6.294804], [3.963578, 2.039641, 5.820592], [0.811785, 3.601246, 15.355862], [7.132393, 8.130154, 16.83799], [8.57961, 5.739218, 16.400489], [7.010256, 3.593635, 18.165685], [8.668731, 8.48079, 18.958496], [7.132246, 6.38308, 19.438113], [8.681944, 4.285175, 20.223969], [7.100971, 5.902887, 0.474144], [8.691867, 3.823496, 1.202348], [7.112252, 1.693484, 1.704116], [8.67646, 6.617875, 2.538223], [7.110483, 4.5261, 3.48251], [8.700974, 2.173498, 3.774624], [5.564985, 6.804311, 5.034571], [8.727965, 8.477293, 14.791467], [7.116077, 6.333386, 14.21585], [8.712324, 4.246436, 13.447532], [7.13372, 9.196618, 12.722463], [8.709205, 7.053844, 12.036905], [7.122602, 4.930512, 11.337831], [8.71351, 2.810497, 10.612488], [7.128639, 7.75263, 9.9493], [8.712858, 5.618826, 9.217224], [7.129517, 3.506395, 8.500733], [8.715719, 1.35061, 7.8586], [7.134039, 6.298922, 7.12977], [8.712336, 4.208448, 6.295006], [7.126829, 2.039641, 5.820592]]}, "relaxed_by_dft_angstrom": {"symbols": ["W", "W", "W", "K", "W", "W", "W", "W", "W", "W", "W", "W", "W", "W", "W", "W", "W", "W", "W", "W", "W", "W", "W", "W", "W", "W", "W", "W", "W", "W", "W", "W", "W", "W", "W", "W", "W", "W", "W", "W", "W", "W", "W", "W", "W", "W", "W", "W", "W", "W", "W", "W", "W", "W", "W", "W", "W", "W", "W", "W", "W", "W", "W", "W", "W", "W", "W", "W", "W", "W", "W", "W", "W", "W", "W", "W", "W", "W", "W", "W", "W", "W", "W", "W"], "cell": [[9.5064, 0.0, 0.0], [0.0, 7.085652, 0.0], [0.0, 3.306638, 20.520443]], "positions": [[3.947248, 3.608746, 15.564943], [0.781879, 7.661597, 16.912159], [2.507973, 5.73114, 16.352988], [0.760674, 3.601921, 17.81125], [2.373206, 8.451494, 18.956461], [0.763077, 6.3823, 19.577537], [2.35154, 4.264545, 20.215066], [0.754693, 5.903137, 0.473934], [2.342503, 3.798193, 1.205953], [0.757679, 1.649573, 1.749173], [2.31762, 6.596777, 2.534673], [0.766146, 4.507386, 3.473831], [2.365637, 2.164269, 3.779355], [8.766448, 6.809345, 5.037444], [2.349361, 8.531563, 14.813447], [0.790779, 6.394429, 14.158394], [2.381973, 4.274758, 13.429401], [0.794126, 9.208352, 12.696274], [2.382266, 7.074084, 12.046868], [0.79782, 4.952695, 11.323637], [2.384727, 2.827015, 10.612383], [0.80012, 7.767439, 9.938799], [2.387188, 5.637226, 9.213163], [0.800296, 3.52352, 8.499112], [2.388708, 1.366437, 7.858781], [0.815557, 6.312889, 7.12852], [2.386569, 4.218533, 6.293375], [0.801578, 2.055449, 5.824303], [7.148912, 3.61131, 15.559271], [3.935632, 8.093876, 16.862218], [5.524828, 5.69238, 17.256425], [4.024272, 3.561238, 18.166037], [5.51851, 8.488215, 18.938881], [3.914706, 6.358807, 19.455319], [5.512517, 4.271999, 20.21325], [3.92825, 5.882831, 0.484435], [5.513004, 3.806395, 1.170021], [3.923434, 1.668962, 1.710624], [5.480107, 6.600295, 2.536021], [3.936186, 4.500679, 3.490394], [5.529828, 2.182576, 3.78243], [2.439163, 6.806723, 5.039173], [5.542094, 8.530316, 14.800004], [3.968738, 6.379711, 14.222542], [5.546561, 4.278757, 13.453136], [3.962202, 9.210229, 12.725939], [5.548925, 7.078803, 12.04422], [3.97606, 4.953307, 11.336882], [5.551726, 2.82954, 10.615471], [3.971305, 7.770493, 9.949672], [5.552971, 5.633179, 9.213266], [3.97058, 3.522613, 8.495097], [5.558283, 1.364745, 7.861142], [3.984198, 6.31461, 7.134096], [5.552018, 4.222296, 6.29127], [3.974188, 2.049933, 5.817534], [0.793578, 3.593975, 15.315426], [7.126549, 8.089035, 16.861989], [8.561796, 5.737757, 16.358373], [7.002082, 3.557685, 18.158753], [8.66683, 8.448801, 18.95486], [7.121488, 6.356345, 19.454652], [8.672184, 4.262966, 20.213234], [7.088456, 5.88279, 0.483172], [8.681953, 3.797436, 1.205318], [7.097466, 1.667001, 1.710786], [8.649362, 6.597538, 2.533479], [7.102739, 4.502824, 3.487759], [8.694908, 2.167359, 3.77952], [5.613581, 6.808032, 5.033692], [8.736065, 8.53145, 14.81633], [7.119489, 6.380121, 14.222009], [8.711559, 4.275313, 13.429384], [7.132612, 9.210186, 12.726135], [8.716153, 7.074437, 12.046845], [7.124926, 4.953591, 11.336962], [8.718707, 2.827417, 10.612608], [7.134958, 7.770716, 9.950091], [8.718831, 5.637609, 9.213033], [7.136197, 3.523352, 8.495783], [8.72692, 1.367256, 7.859392], [7.154163, 6.315759, 7.13627], [8.718716, 4.220573, 6.294287], [7.136646, 2.054552, 5.818601]]}}], "run_times": ["r²SCAN equation of state in the DFT code (1 atoms): 12 s on 16 vCPUs (Intel Xeon).", "vibrations with the learned potential PET-OMat (128 atoms): 84 s on 16 vCPUs (AMD EPYC).", "search for sites, and vibrations, with the learned potential PET-OMat, 4 runs (84 to 128 atoms): 95 to 157 s each on 16 vCPUs (AMD EPYC, Intel Xeon).", "r²SCAN relaxation, 8 runs (84 to 128 atoms): 60 to 681 s each on 16 vCPUs (AMD EPYC, Intel Xeon).", "search for the boundary's structure with the learned potential PET-OMat, 3 runs (84 to 108 atoms): 39 to 58 s each on 16 vCPUs (AMD EPYC, Intel Xeon).", "r²SCAN relaxation, 3 runs (96 atoms): 114 to 277 s each on 60 vCPUs (AMD EPYC)."]}